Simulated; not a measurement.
{"material": "Re in Ni at 450 K", "family": "solutes at the grain boundaries of a chip's metals", "design": {"metal": "Ni", "solute": "Re", "kelvin": 450}, "subject": "A solute's segregation to high-angle grain boundaries of a metal", "method": "The DFT code: r²SCAN with PAW at 420 eV and Gaussian smearing of 0.2 eV, extrapolated to none, with spin where the host is Ni, and a starting spin on solutes that may keep one. One solute lies in a cube of 108 atoms, or at one of three high-angle boundaries in a periodic bicrystal of 88 to 100. The learned potential PET-OMat (or PET-MAD, for O and F in Ni) picks up to four sites at each, and DFT relaxes them. The boundaries' widths, the harmonic vibrations and the thermal expansion come from such a potential. White and Coghlan's isotherm combines the sites. Each energy is corrected, from DFT's stress, for the strain that the cell would release if the grain could swell or the boundary widen. The boundary's stiffness is the potential's.", "check_against_measurements": {"summary": "Fourteen pairs, eleven in Cu or Ni and one each in Al, Pt and Nb, were compared with tracer diffusion, Auger spectra, microanalysis and boundary energies (among them Divinski and co-workers' on Ag, Bi, Ge and Ni in Cu), whose methods can differ by 0.3 eV, and by 0.9 for Fe in Cu. The change between two solutes, which was tested only in Cu and Ni, was 0.28 eV off, against 0.46 for predicting no change (in Cu alone, 0.27 against 0.34), with 17 of 18 large changes in the right direction, and our values were on average 0.2 eV too strong, and up to 0.5, or 0.7 for Co in Nb, a metal that isn't offered because one of our boundaries in it is unsound. The measured values were about 0.6 of ours, so the error grows with the strength, and none stronger than −1.1 eV was checked outside Fe. In Fe, which isn't offered, ten pairs did worse than predicting no change (0.55 against 0.35). Six more pairs, whose measurements are probably only bounds, came out 0.2 to 0.7 eV stronger than those, and nothing checks a solute in Ag, the deepest site or the added volume. The clean boundaries' energies, which the reports print, failed a check against hot metals (0.92 J/m² in Cu, against 0.63).", "properties": {"free energy of segregation to the boundaries": {"bar": "missed, with an error in a change of 0.28 eV on the fourteen pairs that we picked after seeing the measurements and before calculating, which is just at the bar and beats the 0.46 of predicting no change, and of 0.47 eV, with 12 of 18 large changes in the right direction, under the rules as first written, where predicting no change gives 0.39", "least_change_taken_as_resolved": "0.55 eV"}}, "failed": {"a clean boundary's energy": "an error in a change of 0.60 in the logarithm, against a bar of 0.30 and 0.50 for predicting no change"}}, "limits": "Three ordered boundaries stand for a polycrystal's. The sites fill independently, so solutes neither attract nor repel one another, beyond their own images 7 to 10 Å away. Whether the solute would dissolve or precipitate isn't tested. A site is set aside if the boundary rebuilds around it and stays so without the solute. In the small cell one grain can slide about 1 Å towards a solute. Such sites are kept, and their number is rough. A solute with no preference comes out near −0.05 eV, since the sites that are counted can make several monolayers. A solute with spin starts from one state in each cell, and no lower one is sought. In test cells of non-magnetic metals, of which only Cu's had a grain boundary, other starts lowered none by more than 0.13 eV, except Co in Au (0.7 eV).", "values": [{"property": "volume that one dissolved atom adds", "value": 4.384, "unit": "Å³"}, {"property": "free energy of segregation to the boundaries", "value": -0.077, "unit": "eV"}, {"property": "segregation energy at the deepest site that was calculated", "value": -0.128, "unit": "eV"}], "free_energy_of_segregation_eV_by_kelvin": {"400": -0.076, "500": -0.078, "600": -0.08, "700": -0.083, "800": -0.086, "900": -0.089}, "report": "Ni is fcc here, with a = 3.478 Å and a bulk modulus of 220 GPa, and is ferromagnetic, with 0.80 µB an atom.\nIn the grain, Re (in place of one Ni, 12 neighbours at 2.48 Å and the next at 3.50, +0.3 µB) changes the volume by +4.38 Å³, or +42% of one Ni atom's. The learned potential PET-OMat relaxed that cell, and r²SCAN relaxed it further.\nThe energy to move one Re from the grain to each site, without vibrations, so that a negative one attracts it. The learned potential PET-OMat picked and first relaxed these sites, and r²SCAN in the DFT code relaxed them further wherever its forces asked for that. A site's number names a place in that clean boundary, and is the same for every solute in this metal. Its count can take in other sites that are nearly alike.\n  Σ5(210) tilt, clean 1.42 J/m² at 0 K:\n    -0.13 eV, counted as 7.4 sites/nm² (in place of one Ni, 0.0 Å from site 3, 12 neighbours at 2.55–2.62 Å and the next at 3.45, +0.5 µB)\n    -0.05 eV, counted as 14.8 sites/nm² (in place of one Ni, 0.0 Å from site 4, with like sites only 2.48 Å apart, 12 neighbours at 2.41–2.58 Å and the next at 3.35, +0.2 µB)\n    -0.01 eV, counted as 7.4 sites/nm² (in place of one Ni, 0.1 Å from site 2, 11 neighbours at 2.43–2.60 Å and the next at 3.12, +0.4 µB)\n  Σ9(221) tilt, clean 1.30 J/m² at 0 K:\n    -0.09 eV, counted as 11.0 sites/nm² (in place of one Ni, 0.1 Å from site 3, with like sites only 2.46 Å apart, 12 neighbours at 2.43–2.87 Å and the next at 3.31, +0.2 µB)\n    -0.07 eV, counted as 11.0 sites/nm² (in place of one Ni, 0.0 Å from site 6, with like sites only 2.45 Å apart, 12 neighbours at 2.46–2.53 Å and the next at 3.42, +0.2 µB)\n    -0.03 eV, counted as 11.0 sites/nm² (in place of one Ni, 0.2 Å from site 2, with like sites only 2.46 Å apart, 11 neighbours at 2.32–2.72 Å and the next at 3.25, +0.3 µB)\n  Σ5(100) twist, clean 1.24 J/m² at 0 K:\n    -0.06 eV, counted as 26.4 sites/nm² (in place of one Ni, 0.1 Å from site 3, with like sites only 2.43 Å apart, 12 neighbours at 2.43–2.54 Å and the next at 3.44, +0.2 µB)\n    -0.06 eV, counted as 6.6 sites/nm² (in place of one Ni, 0.0 Å from site 2, 12 neighbours at 2.54–2.56 Å and the next at 3.42, +0.4 µB)\n    +0.12 eV, counted as 26.4 sites/nm² (in place of one Ni, 0.1 Å from site 1, with like sites only 2.27 Å apart, 10 neighbours at 2.30–2.55 Å and the next at 2.96, +0.2 µB)\nTo the three boundaries together, at 450 K and a quarter of a monolayer, the free energy of segregation is -0.08 eV. It would be -0.09 without the vibrations and thermal expansion, which are the learned potential's, on the structures that it relaxed.", "cells": [{"cell": "clean grain", "dft_version": "0.2.0", "k_mesh": [6, 6, 6], "energy_eV": -631290.782181443, "stress_GPa": [[-0.0694, 0.0, 0.0], [0.0, -0.0694, -0.0], [0.0, -0.0, -0.0694]], "total_site_moment_bohr_magnetons": 86.29, "start_made_by": "the ideal lattice", "start_angstrom": {"symbols": ["Ni", "Ni", "Ni", "Ni", "Ni", "Ni", "Ni", "Ni", "Ni", "Ni", "Ni", "Ni", "Ni", "Ni", "Ni", "Ni", "Ni", "Ni", "Ni", "Ni", "Ni", "Ni", "Ni", "Ni", "Ni", "Ni", "Ni", "Ni", "Ni", "Ni", "Ni", "Ni", "Ni", "Ni", "Ni", "Ni", "Ni", "Ni", "Ni", "Ni", "Ni", "Ni", "Ni", "Ni", "Ni", "Ni", "Ni", "Ni", "Ni", "Ni", "Ni", "Ni", "Ni", "Ni", "Ni", "Ni", "Ni", "Ni", "Ni", "Ni", "Ni", "Ni", "Ni", "Ni", "Ni", "Ni", "Ni", "Ni", "Ni", "Ni", "Ni", "Ni", "Ni", "Ni", "Ni", "Ni", "Ni", "Ni", "Ni", "Ni", "Ni", "Ni", "Ni", "Ni", "Ni", "Ni", "Ni", "Ni", "Ni", "Ni", "Ni", "Ni", "Ni", "Ni", "Ni", "Ni", "Ni", "Ni", "Ni", "Ni", "Ni", "Ni", "Ni", "Ni", "Ni", "Ni", "Ni", "Ni"], "cell": [[10.4352, 0.0, 0.0], [0.0, 10.4352, 0.0], [0.0, 0.0, 10.4352]], "positions": [[0.0, 0.0, 0.0], [0.0, 1.7392, 1.7392], [1.7392, 0.0, 1.7392], [1.7392, 1.7392, 0.0], [0.0, 0.0, 3.4784], [0.0, 1.7392, 5.2176], [1.7392, 0.0, 5.2176], [1.7392, 1.7392, 3.4784], [0.0, 0.0, 6.9568], [0.0, 1.7392, 8.696], [1.7392, 0.0, 8.696], [1.7392, 1.7392, 6.9568], [0.0, 3.4784, 0.0], [0.0, 5.2176, 1.7392], [1.7392, 3.4784, 1.7392], [1.7392, 5.2176, 0.0], [0.0, 3.4784, 3.4784], [0.0, 5.2176, 5.2176], [1.7392, 3.4784, 5.2176], [1.7392, 5.2176, 3.4784], [0.0, 3.4784, 6.9568], [0.0, 5.2176, 8.696], [1.7392, 3.4784, 8.696], [1.7392, 5.2176, 6.9568], [0.0, 6.9568, 0.0], [0.0, 8.696, 1.7392], [1.7392, 6.9568, 1.7392], [1.7392, 8.696, 0.0], [0.0, 6.9568, 3.4784], [0.0, 8.696, 5.2176], [1.7392, 6.9568, 5.2176], [1.7392, 8.696, 3.4784], [0.0, 6.9568, 6.9568], [0.0, 8.696, 8.696], [1.7392, 6.9568, 8.696], [1.7392, 8.696, 6.9568], [3.4784, 0.0, 0.0], [3.4784, 1.7392, 1.7392], [5.2176, 0.0, 1.7392], [5.2176, 1.7392, 0.0], [3.4784, 0.0, 3.4784], [3.4784, 1.7392, 5.2176], [5.2176, 0.0, 5.2176], [5.2176, 1.7392, 3.4784], [3.4784, 0.0, 6.9568], [3.4784, 1.7392, 8.696], [5.2176, 0.0, 8.696], [5.2176, 1.7392, 6.9568], [3.4784, 3.4784, 0.0], [3.4784, 5.2176, 1.7392], [5.2176, 3.4784, 1.7392], [5.2176, 5.2176, 0.0], [3.4784, 3.4784, 3.4784], [3.4784, 5.2176, 5.2176], [5.2176, 3.4784, 5.2176], [5.2176, 5.2176, 3.4784], [3.4784, 3.4784, 6.9568], [3.4784, 5.2176, 8.696], [5.2176, 3.4784, 8.696], [5.2176, 5.2176, 6.9568], [3.4784, 6.9568, 0.0], [3.4784, 8.696, 1.7392], [5.2176, 6.9568, 1.7392], [5.2176, 8.696, 0.0], [3.4784, 6.9568, 3.4784], [3.4784, 8.696, 5.2176], [5.2176, 6.9568, 5.2176], [5.2176, 8.696, 3.4784], [3.4784, 6.9568, 6.9568], [3.4784, 8.696, 8.696], [5.2176, 6.9568, 8.696], [5.2176, 8.696, 6.9568], [6.9568, 0.0, 0.0], [6.9568, 1.7392, 1.7392], [8.696, 0.0, 1.7392], [8.696, 1.7392, 0.0], [6.9568, 0.0, 3.4784], [6.9568, 1.7392, 5.2176], [8.696, 0.0, 5.2176], [8.696, 1.7392, 3.4784], [6.9568, 0.0, 6.9568], [6.9568, 1.7392, 8.696], [8.696, 0.0, 8.696], [8.696, 1.7392, 6.9568], [6.9568, 3.4784, 0.0], [6.9568, 5.2176, 1.7392], [8.696, 3.4784, 1.7392], [8.696, 5.2176, 0.0], [6.9568, 3.4784, 3.4784], [6.9568, 5.2176, 5.2176], [8.696, 3.4784, 5.2176], [8.696, 5.2176, 3.4784], [6.9568, 3.4784, 6.9568], [6.9568, 5.2176, 8.696], [8.696, 3.4784, 8.696], [8.696, 5.2176, 6.9568], [6.9568, 6.9568, 0.0], [6.9568, 8.696, 1.7392], [8.696, 6.9568, 1.7392], [8.696, 8.696, 0.0], [6.9568, 6.9568, 3.4784], [6.9568, 8.696, 5.2176], [8.696, 6.9568, 5.2176], [8.696, 8.696, 3.4784], [6.9568, 6.9568, 6.9568], [6.9568, 8.696, 8.696], [8.696, 6.9568, 8.696], [8.696, 8.696, 6.9568]]}, "relaxed_by_dft_angstrom": {"symbols": ["Ni", "Ni", "Ni", "Ni", "Ni", "Ni", "Ni", "Ni", "Ni", "Ni", "Ni", "Ni", "Ni", "Ni", "Ni", "Ni", "Ni", "Ni", "Ni", "Ni", "Ni", "Ni", "Ni", "Ni", "Ni", "Ni", "Ni", "Ni", "Ni", "Ni", "Ni", "Ni", "Ni", "Ni", "Ni", "Ni", "Ni", "Ni", "Ni", "Ni", "Ni", "Ni", "Ni", "Ni", "Ni", "Ni", "Ni", "Ni", "Ni", "Ni", "Ni", "Ni", "Ni", "Ni", "Ni", "Ni", "Ni", "Ni", "Ni", "Ni", "Ni", "Ni", "Ni", "Ni", "Ni", "Ni", "Ni", "Ni", "Ni", "Ni", "Ni", "Ni", "Ni", "Ni", "Ni", "Ni", "Ni", "Ni", "Ni", "Ni", "Ni", "Ni", "Ni", "Ni", "Ni", "Ni", "Ni", "Ni", "Ni", "Ni", "Ni", "Ni", "Ni", "Ni", "Ni", "Ni", "Ni", "Ni", "Ni", "Ni", "Ni", "Ni", "Ni", "Ni", "Ni", "Ni", "Ni", "Ni"], "cell": [[10.4352, 0.0, 0.0], [0.0, 10.4352, 0.0], [0.0, 0.0, 10.4352]], "positions": [[-0.0, -0.0, -0.0], [-0.0, 1.7392, 1.7392], [1.7392, -0.0, 1.7392], [1.7392, 1.7392, -0.0], [-0.0, -0.0, 3.4784], [-0.0, 1.7392, 5.2176], [1.7392, -0.0, 5.2176], [1.7392, 1.7392, 3.4784], [-0.0, -0.0, 6.9568], [-0.0, 1.7392, 8.696], [1.7392, -0.0, 8.696], [1.7392, 1.7392, 6.9568], [-0.0, 3.4784, -0.0], [-0.0, 5.2176, 1.7392], [1.7392, 3.4784, 1.7392], [1.7392, 5.2176, -0.0], [-0.0, 3.4784, 3.4784], [-0.0, 5.2176, 5.2176], [1.7392, 3.4784, 5.2176], [1.7392, 5.2176, 3.4784], [-0.0, 3.4784, 6.9568], [-0.0, 5.2176, 8.696], [1.7392, 3.4784, 8.696], [1.7392, 5.2176, 6.9568], [-0.0, 6.9568, -0.0], [-0.0, 8.696, 1.7392], [1.7392, 6.9568, 1.7392], [1.7392, 8.696, -0.0], [-0.0, 6.9568, 3.4784], [-0.0, 8.696, 5.2176], [1.7392, 6.9568, 5.2176], [1.7392, 8.696, 3.4784], [-0.0, 6.9568, 6.9568], [-0.0, 8.696, 8.696], [1.7392, 6.9568, 8.696], [1.7392, 8.696, 6.9568], [3.4784, -0.0, -0.0], [3.4784, 1.7392, 1.7392], [5.2176, -0.0, 1.7392], [5.2176, 1.7392, -0.0], [3.4784, -0.0, 3.4784], [3.4784, 1.7392, 5.2176], [5.2176, -0.0, 5.2176], [5.2176, 1.7392, 3.4784], [3.4784, -0.0, 6.9568], [3.4784, 1.7392, 8.696], [5.2176, -0.0, 8.696], [5.2176, 1.7392, 6.9568], [3.4784, 3.4784, -0.0], [3.4784, 5.2176, 1.7392], [5.2176, 3.4784, 1.7392], [5.2176, 5.2176, -0.0], [3.4784, 3.4784, 3.4784], [3.4784, 5.2176, 5.2176], [5.2176, 3.4784, 5.2176], [5.2176, 5.2176, 3.4784], [3.4784, 3.4784, 6.9568], [3.4784, 5.2176, 8.696], [5.2176, 3.4784, 8.696], [5.2176, 5.2176, 6.9568], [3.4784, 6.9568, -0.0], [3.4784, 8.696, 1.7392], [5.2176, 6.9568, 1.7392], [5.2176, 8.696, -0.0], [3.4784, 6.9568, 3.4784], [3.4784, 8.696, 5.2176], [5.2176, 6.9568, 5.2176], [5.2176, 8.696, 3.4784], [3.4784, 6.9568, 6.9568], [3.4784, 8.696, 8.696], [5.2176, 6.9568, 8.696], [5.2176, 8.696, 6.9568], [6.9568, -0.0, -0.0], [6.9568, 1.7392, 1.7392], [8.696, -0.0, 1.7392], [8.696, 1.7392, -0.0], [6.9568, -0.0, 3.4784], [6.9568, 1.7392, 5.2176], [8.696, -0.0, 5.2176], [8.696, 1.7392, 3.4784], [6.9568, -0.0, 6.9568], [6.9568, 1.7392, 8.696], [8.696, -0.0, 8.696], [8.696, 1.7392, 6.9568], [6.9568, 3.4784, -0.0], [6.9568, 5.2176, 1.7392], [8.696, 3.4784, 1.7392], [8.696, 5.2176, -0.0], [6.9568, 3.4784, 3.4784], [6.9568, 5.2176, 5.2176], [8.696, 3.4784, 5.2176], [8.696, 5.2176, 3.4784], [6.9568, 3.4784, 6.9568], [6.9568, 5.2176, 8.696], [8.696, 3.4784, 8.696], [8.696, 5.2176, 6.9568], [6.9568, 6.9568, -0.0], [6.9568, 8.696, 1.7392], [8.696, 6.9568, 1.7392], [8.696, 8.696, -0.0], [6.9568, 6.9568, 3.4784], [6.9568, 8.696, 5.2176], [8.696, 6.9568, 5.2176], [8.696, 8.696, 3.4784], [6.9568, 6.9568, 6.9568], [6.9568, 8.696, 8.696], [8.696, 6.9568, 8.696], [8.696, 8.696, 6.9568]]}}, {"cell": "grain with one Re", "site": "in place of one Ni, 12 neighbours at 2.48 Å and the next at 3.50, +0.3 µB", "energy_from_the_grain_eV": 0.0, "dft_version": "0.2.0", "k_mesh": [6, 6, 6], "energy_eV": -636325.7936313993, "stress_GPa": [[-0.9189, -0.0, -0.0], [-0.0, -0.9189, -0.0], [-0.0, -0.0, -0.9189]], "total_site_moment_bohr_magnetons": 84.17, "start_made_by": "relaxation in the learned potential PET-OMat", "start_angstrom": {"symbols": ["Re", "Ni", "Ni", "Ni", "Ni", "Ni", "Ni", "Ni", "Ni", "Ni", "Ni", "Ni", "Ni", "Ni", "Ni", "Ni", "Ni", "Ni", "Ni", "Ni", "Ni", "Ni", "Ni", "Ni", "Ni", "Ni", "Ni", "Ni", "Ni", "Ni", "Ni", "Ni", "Ni", "Ni", "Ni", "Ni", "Ni", "Ni", "Ni", "Ni", "Ni", "Ni", "Ni", "Ni", "Ni", "Ni", "Ni", "Ni", "Ni", "Ni", "Ni", "Ni", "Ni", "Ni", "Ni", "Ni", "Ni", "Ni", "Ni", "Ni", "Ni", "Ni", "Ni", "Ni", "Ni", "Ni", "Ni", "Ni", "Ni", "Ni", "Ni", "Ni", "Ni", "Ni", "Ni", "Ni", "Ni", "Ni", "Ni", "Ni", "Ni", "Ni", "Ni", "Ni", "Ni", "Ni", "Ni", "Ni", "Ni", "Ni", "Ni", "Ni", "Ni", "Ni", "Ni", "Ni", "Ni", "Ni", "Ni", "Ni", "Ni", "Ni", "Ni", "Ni", "Ni", "Ni", "Ni", "Ni"], "cell": [[10.4352, 0.0, 0.0], [0.0, 10.4352, 0.0], [0.0, 0.0, 10.4352]], "positions": [[0.001141, 0.002503, 0.005775], [0.001141, 1.752306, 1.755578], [1.750945, 0.002503, 1.755578], [1.750945, 1.752306, 0.005775], [0.001141, 0.002503, 3.499831], [0.001141, 1.745362, 5.223375], [1.744001, 0.002503, 5.223375], [1.743752, 1.745114, 3.488876], [0.001141, 0.002503, 6.946919], [0.001141, 1.752306, 8.691172], [1.750945, 0.002503, 8.691172], [1.743752, 1.745114, 6.957875], [0.001141, 3.496559, 0.005775], [0.001141, 5.220103, 1.748634], [1.743752, 3.485604, 1.748386], [1.744001, 5.220103, 0.005775], [0.001141, 3.493356, 3.496628], [0.001141, 5.220103, 5.223375], [1.743013, 3.482402, 5.223375], [1.743013, 5.220103, 3.485674], [0.001141, 3.493356, 6.950122], [0.001141, 5.220103, 8.698116], [1.743752, 3.485604, 8.698365], [1.743013, 5.220103, 6.961076], [0.001141, 6.943647, 0.005775], [0.001141, 8.6879, 1.755578], [1.743752, 6.954603, 1.748386], [1.750945, 8.6879, 0.005775], [0.001141, 6.94685, 3.496628], [0.001141, 8.694844, 5.223375], [1.743013, 6.957804, 5.223375], [1.743752, 8.695093, 3.488876], [0.001141, 6.94685, 6.950122], [0.001141, 8.6879, 8.691172], [1.743752, 6.954603, 8.698365], [1.743752, 8.695093, 6.957875], [3.495197, 0.002503, 0.005775], [3.484242, 1.745114, 1.748386], [5.218741, 0.002503, 1.748634], [5.218741, 1.745362, 0.005775], [3.491994, 0.002503, 3.496628], [3.481041, 1.744375, 5.223375], [5.218741, 0.002503, 5.223375], [5.218741, 1.744375, 3.485674], [3.491994, 0.002503, 6.950122], [3.484242, 1.745114, 8.698365], [5.218741, 0.002503, 8.698116], [5.218741, 1.744375, 6.961076], [3.491994, 3.493356, 0.005775], [3.481041, 5.220103, 1.747647], [5.218741, 3.482402, 1.747647], [5.218741, 5.220103, 0.005775], [3.481167, 3.482529, 3.485801], [3.480877, 5.220103, 5.223375], [5.218741, 3.482239, 5.223375], [5.218741, 5.220103, 3.48551], [3.481167, 3.482529, 6.960949], [3.481041, 5.220103, 8.699104], [5.218741, 3.482402, 8.699104], [5.218741, 5.220103, 6.96124], [3.491994, 6.94685, 0.005775], [3.484242, 8.695093, 1.748386], [5.218741, 6.957804, 1.747647], [5.218741, 8.694844, 0.005775], [3.481167, 6.957677, 3.485801], [3.481041, 8.695832, 5.223375], [5.218741, 6.957968, 5.223375], [5.218741, 8.695832, 3.485674], [3.481167, 6.957677, 6.960949], [3.484242, 8.695093, 8.698365], [5.218741, 6.957804, 8.699104], [5.218741, 8.695832, 6.961076], [6.942286, 0.002503, 0.005775], [6.953241, 1.745114, 1.748386], [8.686538, 0.002503, 1.755578], [8.686538, 1.752306, 0.005775], [6.945489, 0.002503, 3.496628], [6.956442, 1.744375, 5.223375], [8.693482, 0.002503, 5.223375], [8.693731, 1.745114, 3.488876], [6.945489, 0.002503, 6.950122], [6.953241, 1.745114, 8.698365], [8.686538, 0.002503, 8.691172], [8.693731, 1.745114, 6.957875], [6.945489, 3.493356, 0.005775], [6.956442, 5.220103, 1.747647], [8.693731, 3.485604, 1.748386], [8.693482, 5.220103, 0.005775], [6.956315, 3.482529, 3.485801], [6.956606, 5.220103, 5.223375], [8.69447, 3.482402, 5.223375], [8.69447, 5.220103, 3.485674], [6.956315, 3.482529, 6.960949], [6.956442, 5.220103, 8.699104], [8.693731, 3.485604, 8.698365], [8.69447, 5.220103, 6.961076], [6.945489, 6.94685, 0.005775], [6.953241, 8.695093, 1.748386], [8.693731, 6.954603, 1.748386], [8.686538, 8.6879, 0.005775], [6.956315, 6.957677, 3.485801], [6.956442, 8.695832, 5.223375], [8.69447, 6.957804, 5.223375], [8.693731, 8.695093, 3.488876], [6.956315, 6.957677, 6.960949], [6.953241, 8.695093, 8.698365], [8.693731, 6.954603, 8.698365], [8.693731, 8.695093, 6.957875]]}, "relaxed_by_dft_angstrom": {"symbols": ["Re", "Ni", "Ni", "Ni", "Ni", "Ni", "Ni", "Ni", "Ni", "Ni", "Ni", "Ni", "Ni", "Ni", "Ni", "Ni", "Ni", "Ni", "Ni", "Ni", "Ni", "Ni", "Ni", "Ni", "Ni", "Ni", "Ni", "Ni", "Ni", "Ni", "Ni", "Ni", "Ni", "Ni", "Ni", "Ni", "Ni", "Ni", "Ni", "Ni", "Ni", "Ni", "Ni", "Ni", "Ni", "Ni", "Ni", "Ni", "Ni", "Ni", "Ni", "Ni", "Ni", "Ni", "Ni", "Ni", "Ni", "Ni", "Ni", "Ni", "Ni", "Ni", "Ni", "Ni", "Ni", "Ni", "Ni", "Ni", "Ni", "Ni", "Ni", "Ni", "Ni", "Ni", "Ni", "Ni", "Ni", "Ni", "Ni", "Ni", "Ni", "Ni", "Ni", "Ni", "Ni", "Ni", "Ni", "Ni", "Ni", "Ni", "Ni", "Ni", "Ni", "Ni", "Ni", "Ni", "Ni", "Ni", "Ni", "Ni", "Ni", "Ni", "Ni", "Ni", "Ni", "Ni", "Ni", "Ni"], "cell": [[10.4352, 0.0, 0.0], [0.0, 10.4352, 0.0], [0.0, 0.0, 10.4352]], "positions": [[0.001141, 0.002503, 0.005775], [0.001141, 1.758157, 1.761429], [1.756796, 0.002503, 1.761429], [1.756796, 1.758157, 0.005775], [0.001141, 0.002503, 3.501776], [0.001141, 1.745163, 5.223375], [1.743801, 0.002503, 5.223375], [1.743277, 1.744639, 3.487705], [0.001141, 0.002503, 6.944975], [0.001141, 1.758157, 8.685321], [1.756796, 0.002503, 8.685321], [1.743277, 1.744639, 6.959045], [0.001141, 3.498504, 0.005775], [0.001141, 5.220103, 1.748435], [1.743277, 3.484433, 1.747911], [1.743801, 5.220103, 0.005775], [0.001141, 3.496653, 3.499925], [0.001141, 5.220103, 5.223375], [1.743042, 3.481485, 5.223375], [1.743042, 5.220103, 3.484757], [0.001141, 3.496653, 6.946825], [0.001141, 5.220103, 8.698315], [1.743277, 3.484433, 8.698839], [1.743042, 5.220103, 6.961993], [0.001141, 6.941703, 0.005775], [0.001141, 8.682049, 1.761429], [1.743277, 6.955774, 1.747911], [1.756796, 8.682049, 0.005775], [0.001141, 6.943553, 3.499925], [0.001141, 8.695043, 5.223375], [1.743042, 6.958721, 5.223375], [1.743277, 8.695567, 3.487705], [0.001141, 6.943553, 6.946825], [0.001141, 8.682049, 8.685321], [1.743277, 6.955774, 8.698839], [1.743277, 8.695567, 6.959045], [3.497142, 0.002503, 0.005775], [3.483071, 1.744639, 1.747911], [5.218741, 0.002503, 1.748435], [5.218741, 1.745163, 0.005775], [3.495291, 0.002503, 3.499925], [3.480123, 1.744404, 5.223375], [5.218741, 0.002503, 5.223375], [5.218741, 1.744404, 3.484757], [3.495291, 0.002503, 6.946825], [3.483071, 1.744639, 8.698839], [5.218741, 0.002503, 8.698315], [5.218741, 1.744404, 6.961993], [3.495291, 3.496653, 0.005775], [3.480123, 5.220103, 1.747676], [5.218741, 3.481485, 1.747676], [5.218741, 5.220103, 0.005775], [3.481919, 3.483281, 3.486553], [3.480915, 5.220103, 5.223375], [5.218741, 3.482277, 5.223375], [5.218741, 5.220103, 3.485549], [3.481919, 3.483281, 6.960198], [3.480123, 5.220103, 8.699074], [5.218741, 3.481485, 8.699074], [5.218741, 5.220103, 6.961201], [3.495291, 6.943553, 0.005775], [3.483071, 8.695567, 1.747911], [5.218741, 6.958721, 1.747676], [5.218741, 8.695043, 0.005775], [3.481919, 6.956926, 3.486553], [3.480123, 8.695802, 5.223375], [5.218741, 6.957929, 5.223375], [5.218741, 8.695802, 3.484757], [3.481919, 6.956926, 6.960198], [3.483071, 8.695567, 8.698839], [5.218741, 6.958721, 8.699074], [5.218741, 8.695802, 6.961993], [6.940341, 0.002503, 0.005775], [6.954412, 1.744639, 1.747911], [8.680687, 0.002503, 1.761429], [8.680687, 1.758157, 0.005775], [6.942192, 0.002503, 3.499925], [6.95736, 1.744404, 5.223375], [8.693681, 0.002503, 5.223375], [8.694205, 1.744639, 3.487705], [6.942192, 0.002503, 6.946825], [6.954412, 1.744639, 8.698839], [8.680687, 0.002503, 8.685321], [8.694205, 1.744639, 6.959045], [6.942192, 3.496653, 0.005775], [6.95736, 5.220103, 1.747676], [8.694205, 3.484433, 1.747911], [8.693681, 5.220103, 0.005775], [6.955564, 3.483281, 3.486553], [6.956567, 5.220103, 5.223375], [8.69444, 3.481485, 5.223375], [8.69444, 5.220103, 3.484757], [6.955564, 3.483281, 6.960198], [6.95736, 5.220103, 8.699074], [8.694205, 3.484433, 8.698839], [8.69444, 5.220103, 6.961993], [6.942192, 6.943553, 0.005775], [6.954412, 8.695567, 1.747911], [8.694205, 6.955774, 1.747911], [8.680687, 8.682049, 0.005775], [6.955564, 6.956926, 3.486553], [6.95736, 8.695802, 5.223375], [8.69444, 6.958721, 5.223375], [8.694205, 8.695567, 3.487705], [6.955564, 6.956926, 6.960198], [6.954412, 8.695567, 8.698839], [8.694205, 6.955774, 8.698839], [8.694205, 8.695567, 6.959045]]}}, {"cell": "clean Σ5(210) tilt boundary", "dft_version": "0.2.0", "k_mesh": [5, 4, 2], "energy_eV": -514375.4687607335, "stress_GPa": [[2.1371, 0.0001, -0.1348], [0.0001, 3.2277, -0.0637], [-0.1348, -0.0637, -0.5934]], "total_site_moment_bohr_magnetons": 72.12, "start_made_by": "relaxation in the learned potential PET-OMat", "start_angstrom": {"symbols": ["Ni", "Ni", "Ni", "Ni", "Ni", "Ni", "Ni", "Ni", "Ni", "Ni", "Ni", "Ni", "Ni", "Ni", "Ni", "Ni", "Ni", "Ni", "Ni", "Ni", "Ni", "Ni", "Ni", "Ni", "Ni", "Ni", "Ni", "Ni", "Ni", "Ni", "Ni", "Ni", "Ni", "Ni", "Ni", "Ni", "Ni", "Ni", "Ni", "Ni", "Ni", "Ni", "Ni", "Ni", "Ni", "Ni", "Ni", "Ni", "Ni", "Ni", "Ni", "Ni", "Ni", "Ni", "Ni", "Ni", "Ni", "Ni", "Ni", "Ni", "Ni", "Ni", "Ni", "Ni", "Ni", "Ni", "Ni", "Ni", "Ni", "Ni", "Ni", "Ni", "Ni", "Ni", "Ni", "Ni", "Ni", "Ni", "Ni", "Ni", "Ni", "Ni", "Ni", "Ni", "Ni", "Ni", "Ni", "Ni"], "cell": [[6.9568, 0.0, 0.0], [0.0, 7.777939, -0.0], [-0.028987, 1.490772, 17.769768]], "positions": [[1.725689, 1.976491, 14.00694], [3.465594, 3.524766, 14.529342], [1.725414, 5.067471, 15.390601], [1.724205, 2.766764, 16.230009], [3.46329, 4.294978, 16.908952], [6.940482, 1.99427, 17.748361], [1.750888, 2.046204, 0.839851], [3.490792, 3.594479, 1.362253], [3.485547, 1.214253, 2.464736], [1.741833, 2.018969, 4.109696], [1.741341, 7.460923, 3.548519], [6.948535, 8.245686, 12.904457], [1.735941, 1.999016, 11.820674], [3.474649, 3.552001, 11.259497], [3.475516, 1.204352, 10.425096], [1.737266, 2.798121, 9.601908], [1.737673, 8.230225, 8.861344], [3.477462, 2.002513, 8.084547], [1.73902, 3.568457, 7.284646], [1.739609, 1.229714, 6.507849], [3.479215, 2.772849, 5.767285], [3.480165, 0.477648, 4.944097], [3.464889, 5.86546, 14.00694], [5.204794, 7.413736, 14.529342], [3.464614, 8.956441, 15.390601], [3.463405, 6.655733, 16.230009], [5.20249, 8.183947, 16.908952], [1.722882, 5.88324, 17.748361], [3.490088, 5.935173, 0.839851], [5.229992, 7.483448, 1.362253], [5.224747, 5.103223, 2.464736], [3.481033, 5.907939, 4.109696], [3.480541, 3.571954, 3.548519], [1.730935, 4.356716, 12.904457], [3.475141, 5.887986, 11.820674], [5.213849, 7.44097, 11.259497], [5.214716, 5.093322, 10.425096], [3.476466, 6.68709, 9.601908], [3.476873, 4.341256, 8.861344], [5.216662, 5.891482, 8.084547], [3.47822, 7.457426, 7.284646], [3.478809, 5.118683, 6.507849], [5.218415, 6.661819, 5.767285], [5.219365, 4.366617, 4.944097], [5.204089, 1.976491, 14.00694], [6.943994, 3.524766, 14.529342], [5.203814, 5.067471, 15.390601], [5.202605, 2.766764, 16.230009], [6.94169, 4.294978, 16.908952], [3.462082, 1.99427, 17.748361], [5.229288, 2.046204, 0.839851], [6.969192, 3.594479, 1.362253], [6.963947, 1.214253, 2.464736], [5.220233, 2.018969, 4.109696], [5.219741, 7.460923, 3.548519], [3.470135, 8.245686, 12.904457], [5.214341, 1.999016, 11.820674], [6.953049, 3.552001, 11.259497], [6.953916, 1.204352, 10.425096], [5.215666, 2.798121, 9.601908], [5.216073, 8.230225, 8.861344], [6.955862, 2.002513, 8.084547], [5.21742, 3.568457, 7.284646], [5.218009, 1.229714, 6.507849], [6.957615, 2.772849, 5.767285], [6.958565, 0.477648, 4.944097], [6.943289, 5.86546, 14.00694], [1.726394, 7.413736, 14.529342], [6.943014, 8.956441, 15.390601], [6.941805, 6.655733, 16.230009], [1.72409, 8.183947, 16.908952], [5.201282, 5.88324, 17.748361], [6.968488, 5.935173, 0.839851], [1.751592, 7.483448, 1.362253], [1.746347, 5.103223, 2.464736], [6.959433, 5.907939, 4.109696], [6.958941, 3.571954, 3.548519], [5.209335, 4.356716, 12.904457], [6.953541, 5.887986, 11.820674], [1.735449, 7.44097, 11.259497], [1.736316, 5.093322, 10.425096], [6.954866, 6.68709, 9.601908], [6.955273, 4.341256, 8.861344], [1.738262, 5.891482, 8.084547], [6.95662, 7.457426, 7.284646], [6.957209, 5.118683, 6.507849], [1.740015, 6.661819, 5.767285], [1.740965, 4.366617, 4.944097]]}, "relaxed_by_dft_angstrom": {"symbols": ["Ni", "Ni", "Ni", "Ni", "Ni", "Ni", "Ni", "Ni", "Ni", "Ni", "Ni", "Ni", "Ni", "Ni", "Ni", "Ni", "Ni", "Ni", "Ni", "Ni", "Ni", "Ni", "Ni", "Ni", "Ni", "Ni", "Ni", "Ni", "Ni", "Ni", "Ni", "Ni", "Ni", "Ni", "Ni", "Ni", "Ni", "Ni", "Ni", "Ni", "Ni", "Ni", "Ni", "Ni", "Ni", "Ni", "Ni", "Ni", "Ni", "Ni", "Ni", "Ni", "Ni", "Ni", "Ni", "Ni", "Ni", "Ni", "Ni", "Ni", "Ni", "Ni", "Ni", "Ni", "Ni", "Ni", "Ni", "Ni", "Ni", "Ni", "Ni", "Ni", "Ni", "Ni", "Ni", "Ni", "Ni", "Ni", "Ni", "Ni", "Ni", "Ni", "Ni", "Ni", "Ni", "Ni", "Ni", "Ni"], "cell": [[6.9568, 0.0, 0.0], [0.0, 7.777939, 0.0], [-0.028987, 1.490772, 17.769768]], "positions": [[1.725985, 1.972552, 14.000252], [3.465675, 3.532944, 14.53777], [1.725301, 5.07047, 15.395501], [1.724402, 2.764962, 16.223142], [3.463093, 4.296779, 16.915819], [6.940594, 1.991271, 17.74346], [1.750807, 2.038026, 0.831423], [3.490496, 3.598417, 1.368941], [3.485881, 1.221099, 2.466996], [1.742325, 2.009432, 4.12137], [1.741879, 7.462393, 3.549347], [6.948201, 8.238841, 12.902197], [1.735403, 1.997546, 11.819846], [3.474157, 3.561537, 11.247823], [3.475233, 1.210341, 10.416541], [1.736974, 2.797215, 9.600503], [1.737571, 8.229402, 8.856808], [3.477402, 2.004237, 8.085435], [1.739079, 3.566733, 7.283758], [1.739711, 1.230537, 6.512385], [3.479508, 2.773755, 5.76869], [3.480449, 0.471659, 4.952652], [3.465185, 5.861522, 14.000252], [5.204875, 7.421913, 14.53777], [3.464501, 8.95944, 15.395501], [3.463602, 6.653932, 16.223142], [5.202293, 8.185749, 16.915819], [1.722994, 5.880241, 17.74346], [3.490007, 5.926995, 0.831423], [5.229696, 7.487387, 1.368941], [5.225081, 5.110068, 2.466996], [3.481525, 5.898402, 4.12137], [3.481079, 3.573424, 3.549347], [1.730601, 4.349871, 12.902197], [3.474603, 5.886515, 11.819846], [5.213357, 7.450507, 11.247823], [5.214433, 5.09931, 10.416541], [3.476174, 6.686184, 9.600503], [3.476771, 4.340433, 8.856808], [5.216602, 5.893207, 8.085435], [3.478279, 7.455702, 7.283758], [3.478911, 5.119506, 6.512385], [5.218708, 6.662724, 5.76869], [5.219649, 4.360629, 4.952652], [5.204385, 1.972552, 14.000252], [6.944075, 3.532944, 14.53777], [5.203701, 5.07047, 15.395501], [5.202802, 2.764962, 16.223142], [6.941493, 4.296779, 16.915819], [3.462194, 1.991271, 17.74346], [5.229207, 2.038026, 0.831423], [6.968896, 3.598417, 1.368941], [6.964281, 1.221099, 2.466996], [5.220725, 2.009432, 4.12137], [5.220279, 7.462393, 3.549347], [3.469801, 8.238841, 12.902197], [5.213803, 1.997546, 11.819846], [6.952557, 3.561537, 11.247823], [6.953633, 1.210341, 10.416541], [5.215374, 2.797215, 9.600503], [5.215971, 8.229402, 8.856808], [6.955802, 2.004237, 8.085435], [5.217479, 3.566733, 7.283758], [5.218111, 1.230537, 6.512385], [6.957908, 2.773755, 5.76869], [6.958849, 0.471659, 4.952652], [6.943585, 5.861522, 14.000252], [1.726475, 7.421913, 14.53777], [6.942901, 8.95944, 15.395501], [6.942002, 6.653932, 16.223142], [1.723893, 8.185749, 16.915819], [5.201394, 5.880241, 17.74346], [6.968407, 5.926995, 0.831423], [1.751296, 7.487387, 1.368941], [1.746681, 5.110068, 2.466996], [6.959925, 5.898402, 4.12137], [6.959479, 3.573424, 3.549347], [5.209001, 4.349871, 12.902197], [6.953003, 5.886515, 11.819846], [1.734957, 7.450507, 11.247823], [1.736033, 5.09931, 10.416541], [6.954574, 6.686184, 9.600503], [6.955171, 4.340433, 8.856808], [1.738202, 5.893207, 8.085435], [6.956679, 7.455702, 7.283758], [6.957311, 5.119506, 6.512385], [1.740308, 6.662724, 5.76869], [1.741249, 4.360629, 4.952652]]}}, {"cell": "Σ5(210) tilt boundary with one Re", "site": "in place of one Ni, 0.0 Å from site 3, 12 neighbours at 2.55–2.62 Å and the next at 3.45, +0.5 µB", "energy_from_the_grain_eV": -0.128, "dft_version": "0.2.0", "k_mesh": [5, 4, 2], "energy_eV": -519410.6160076812, "stress_GPa": [[1.5844, 0.0005, -0.1394], [0.0005, 2.8557, -0.0699], [-0.1394, -0.0699, -1.2243]], "total_site_moment_bohr_magnetons": 70.27, "start_made_by": "relaxation in the learned potential PET-OMat", "start_angstrom": {"symbols": ["Ni", "Ni", "Ni", "Ni", "Ni", "Ni", "Ni", "Ni", "Ni", "Ni", "Ni", "Ni", "Ni", "Ni", "Ni", "Ni", "Ni", "Ni", "Ni", "Ni", "Ni", "Ni", "Ni", "Ni", "Ni", "Ni", "Ni", "Ni", "Ni", "Ni", "Ni", "Ni", "Ni", "Ni", "Ni", "Ni", "Ni", "Ni", "Ni", "Ni", "Ni", "Ni", "Ni", "Ni", "Ni", "Ni", "Ni", "Ni", "Ni", "Ni", "Ni", "Ni", "Ni", "Ni", "Ni", "Re", "Ni", "Ni", "Ni", "Ni", "Ni", "Ni", "Ni", "Ni", "Ni", "Ni", "Ni", "Ni", "Ni", "Ni", "Ni", "Ni", "Ni", "Ni", "Ni", "Ni", "Ni", "Ni", "Ni", "Ni", "Ni", "Ni", "Ni", "Ni", "Ni", "Ni", "Ni", "Ni"], "cell": [[6.9568, 0.0, 0.0], [0.0, 7.777939, 0.0], [-0.028987, 1.490772, 17.769768]], "positions": [[1.729496, 1.991765, 14.017153], [3.465879, 3.543067, 14.551082], [1.729067, 5.081415, 15.408092], [1.727657, 2.771018, 16.235029], [3.463738, 4.300112, 16.926418], [6.941296, 1.999623, 17.755185], [1.751221, 2.044412, 0.844182], [3.49033, 3.605884, 1.376545], [3.484897, 1.224895, 2.480463], [1.740316, 2.008036, 4.125954], [1.741457, 7.459892, 3.55572], [6.949023, 8.263634, 12.908321], [1.739064, 2.007168, 11.814378], [3.47408, 3.562371, 11.246935], [3.474703, 1.189072, 10.416345], [1.73911, 2.793013, 9.600433], [1.73605, 8.223711, 8.853231], [3.477325, 2.002129, 8.0776], [1.738856, 3.561702, 7.284808], [1.739205, 1.228417, 6.512469], [3.479334, 2.772976, 5.766758], [3.479906, 0.470345, 4.956096], [3.465381, 5.896133, 14.014093], [5.222831, 7.434186, 14.541165], [3.465055, 8.945672, 15.405632], [3.464261, 6.653496, 16.248416], [5.203676, 8.190228, 16.93166], [1.726033, 5.885435, 17.758494], [3.490569, 5.937216, 0.847181], [5.230591, 7.496161, 1.378486], [5.224998, 5.110728, 2.476115], [3.481346, 5.896737, 4.125783], [3.48016, 3.570881, 3.554677], [1.737283, 4.354009, 12.907643], [3.473911, 5.909916, 11.818443], [5.226709, 7.453257, 11.260591], [5.21088, 5.101107, 10.415134], [3.475855, 6.674958, 9.588917], [3.476663, 4.332809, 8.857563], [5.213599, 5.886615, 8.081773], [3.477976, 7.454958, 7.283436], [3.478763, 5.116303, 6.514869], [5.218589, 6.660049, 5.771211], [5.219695, 4.359304, 4.956047], [5.202119, 1.992951, 14.017445], [6.944755, 3.55418, 14.552115], [5.200802, 5.081153, 15.407985], [5.200885, 2.771037, 16.235505], [6.94212, 4.301812, 16.92406], [3.462709, 2.001547, 17.761814], [5.229306, 2.044483, 0.84434], [6.969213, 3.60579, 1.375374], [6.964727, 1.222694, 2.474964], [5.221826, 2.008087, 4.125579], [5.219052, 7.460459, 3.555712], [3.468444, 8.239672, 12.908737], [5.20917, 2.006965, 11.814749], [6.952445, 3.574951, 11.244864], [6.953091, 1.21215, 10.40931], [5.212488, 2.793248, 9.600888], [5.216857, 8.223411, 8.853764], [6.955451, 2.000912, 8.085236], [5.217182, 3.561828, 7.28498], [5.218137, 1.228171, 6.512432], [6.95751, 2.771481, 5.771358], [6.95858, 0.46932, 4.955865], [6.943784, 5.86834, 14.009432], [1.710197, 7.433905, 14.541363], [6.943437, 8.971736, 15.415763], [6.942409, 6.653548, 16.247563], [1.72369, 8.190055, 16.931531], [5.199535, 5.885082, 17.758576], [6.968379, 5.934293, 0.84402], [1.750689, 7.4957, 1.378291], [1.746218, 5.111388, 2.476716], [6.959326, 5.897037, 4.125559], [6.958732, 3.571452, 3.554111], [5.202488, 4.35374, 12.907719], [6.952595, 5.885029, 11.821667], [1.720447, 7.452954, 11.258753], [1.739239, 5.100196, 10.415185], [6.954016, 6.675212, 9.588692], [6.955022, 4.33518, 8.859832], [1.740601, 5.886405, 8.081892], [6.956359, 7.45223, 7.284897], [6.956969, 5.116155, 6.515277], [1.739899, 6.660027, 5.77133], [1.740492, 4.35957, 4.956095]]}, "relaxed_by_dft_angstrom": {"symbols": ["Ni", "Ni", "Ni", "Ni", "Ni", "Ni", "Ni", "Ni", "Ni", "Ni", "Ni", "Ni", "Ni", "Ni", "Ni", "Ni", "Ni", "Ni", "Ni", "Ni", "Ni", "Ni", "Ni", "Ni", "Ni", "Ni", "Ni", "Ni", "Ni", "Ni", "Ni", "Ni", "Ni", "Ni", "Ni", "Ni", "Ni", "Ni", "Ni", "Ni", "Ni", "Ni", "Ni", "Ni", "Ni", "Ni", "Ni", "Ni", "Ni", "Ni", "Ni", "Ni", "Ni", "Ni", "Ni", "Re", "Ni", "Ni", "Ni", "Ni", "Ni", "Ni", "Ni", "Ni", "Ni", "Ni", "Ni", "Ni", "Ni", "Ni", "Ni", "Ni", "Ni", "Ni", "Ni", "Ni", "Ni", "Ni", "Ni", "Ni", "Ni", "Ni", "Ni", "Ni", "Ni", "Ni", "Ni", "Ni"], "cell": [[6.9568, 0.0, 0.0], [0.0, 7.777939, 0.0], [-0.028987, 1.490772, 17.769768]], "positions": [[1.706457, 1.984871, 14.021743], [3.465995, 3.525091, 14.53742], [1.731469, 5.078677, 15.404577], [1.727819, 2.771927, 16.237993], [3.463404, 4.2995, 16.921696], [6.94082, 2.000956, 17.75955], [1.751254, 2.044182, 0.847644], [3.490725, 3.602694, 1.375666], [3.485871, 1.226334, 2.478628], [1.740596, 2.013423, 4.123434], [1.741391, 7.465218, 3.557403], [6.948346, 8.240218, 12.908454], [1.715603, 2.002602, 11.813467], [3.473973, 3.545884, 11.259077], [3.474807, 1.200001, 10.41367], [1.740776, 2.793921, 9.600295], [1.737268, 8.228408, 8.847984], [3.477092, 2.007, 8.069804], [1.738524, 3.565309, 7.283155], [1.738942, 1.231185, 6.510456], [3.479276, 2.777087, 5.765422], [3.480199, 0.474842, 4.95328], [3.465113, 5.891071, 14.013538], [5.220837, 7.423804, 14.568386], [3.464943, 8.956977, 15.411019], [3.463777, 6.653162, 16.24825], [5.202269, 8.193075, 16.936389], [1.726112, 5.883923, 17.75798], [3.490151, 5.93631, 0.850652], [5.230777, 7.493627, 1.380951], [5.224273, 5.110586, 2.475791], [3.481307, 5.901916, 4.123535], [3.480898, 3.57603, 3.554679], [1.72444, 4.349632, 12.908138], [3.474628, 5.906419, 11.81884], [5.226049, 7.444953, 11.231869], [5.207827, 5.098038, 10.418649], [3.475991, 6.67626, 9.589353], [3.476416, 4.333976, 8.860492], [5.213008, 5.888185, 8.082906], [3.477952, 7.457159, 7.28051], [3.47861, 5.119563, 6.514352], [5.218807, 6.662647, 5.770856], [5.219627, 4.364375, 4.953915], [5.224909, 1.985403, 14.021951], [6.944492, 3.557298, 14.561284], [5.19812, 5.078704, 15.404463], [5.199943, 2.772006, 16.238081], [6.941783, 4.302554, 16.924904], [3.462397, 2.003852, 17.770718], [5.229128, 2.044171, 0.847608], [6.969082, 3.601654, 1.376663], [6.964298, 1.225443, 2.474634], [5.222101, 2.013447, 4.1235], [5.220289, 7.465201, 3.557366], [3.469772, 8.263164, 12.911454], [5.232563, 2.001818, 11.813772], [6.9521, 3.5776, 11.232889], [6.953202, 1.205223, 10.39998], [5.210853, 2.793799, 9.600412], [5.215614, 8.228456, 8.848029], [6.955501, 2.004624, 8.083105], [5.217435, 3.565283, 7.283187], [5.218287, 1.231174, 6.510488], [6.957638, 2.776317, 5.771022], [6.958562, 0.474809, 4.955522], [6.944059, 5.865843, 14.011742], [1.711238, 7.424078, 14.568072], [6.943339, 8.963964, 15.426894], [6.942391, 6.650303, 16.256645], [1.724584, 8.193179, 16.936372], [5.198756, 5.883915, 17.757952], [6.968644, 5.931444, 0.84773], [1.750676, 7.493699, 1.380986], [1.74745, 5.110513, 2.475808], [6.959735, 5.901931, 4.122802], [6.959282, 3.576798, 3.554747], [5.215291, 4.349779, 12.907888], [6.952627, 5.883406, 11.81946], [1.721618, 7.44484, 11.231714], [1.742048, 5.098076, 10.418785], [6.954145, 6.672126, 9.580416], [6.954852, 4.336971, 8.857736], [1.741138, 5.888188, 8.082981], [6.956382, 7.453404, 7.28221], [6.957041, 5.11789, 6.513275], [1.739616, 6.662638, 5.770862], [1.740826, 4.364341, 4.953889]]}}, {"cell": "Σ5(210) tilt boundary with one Re", "site": "in place of one Ni, 0.0 Å from site 4, with like sites only 2.48 Å apart, 12 neighbours at 2.41–2.58 Å and the next at 3.35, +0.2 µB", "energy_from_the_grain_eV": -0.048, "dft_version": "0.2.0", "k_mesh": [5, 4, 2], "energy_eV": -519410.5355731144, "stress_GPa": [[1.2917, -0.0003, -0.1332], [-0.0003, 2.3921, -0.0245], [-0.1332, -0.0245, -1.2425]], "total_site_moment_bohr_magnetons": 69.11, "start_made_by": "relaxation in the learned potential PET-OMat", "start_angstrom": {"symbols": ["Ni", "Ni", "Re", "Ni", "Ni", "Ni", "Ni", "Ni", "Ni", "Ni", "Ni", "Ni", "Ni", "Ni", "Ni", "Ni", "Ni", "Ni", "Ni", "Ni", "Ni", "Ni", "Ni", "Ni", "Ni", "Ni", "Ni", "Ni", "Ni", "Ni", "Ni", "Ni", "Ni", "Ni", "Ni", "Ni", "Ni", "Ni", "Ni", "Ni", "Ni", "Ni", "Ni", "Ni", "Ni", "Ni", "Ni", "Ni", "Ni", "Ni", "Ni", "Ni", "Ni", "Ni", "Ni", "Ni", "Ni", "Ni", "Ni", "Ni", "Ni", "Ni", "Ni", "Ni", "Ni", "Ni", "Ni", "Ni", "Ni", "Ni", "Ni", "Ni", "Ni", "Ni", "Ni", "Ni", "Ni", "Ni", "Ni", "Ni", "Ni", "Ni", "Ni", "Ni", "Ni", "Ni", "Ni", "Ni"], "cell": [[6.9568, 0.0, 0.0], [0.0, 7.777939, 0.0], [-0.028987, 1.490772, 17.769768]], "positions": [[1.725902, 2.007788, 13.998851], [3.482121, 3.536986, 14.536877], [1.723884, 5.079864, 15.352961], [1.724576, 2.767265, 16.242988], [3.47411, 4.2933, 16.936358], [6.942097, 1.993705, 17.765775], [1.750603, 2.032311, 0.865847], [3.49172, 3.597388, 1.387228], [3.479504, 1.215271, 2.487681], [1.741846, 2.013141, 4.132853], [1.741439, 7.466175, 3.560618], [6.943783, 8.243918, 12.903416], [1.735598, 1.993434, 11.823464], [3.469651, 3.56128, 11.245462], [3.476703, 1.21165, 10.419315], [1.736946, 2.796764, 9.604053], [1.737621, 8.23233, 8.858964], [3.477822, 2.00536, 8.090172], [1.738888, 3.567731, 7.289293], [1.739584, 1.23344, 6.518775], [3.479843, 2.775814, 5.776976], [3.480073, 0.475574, 4.961668], [3.527636, 5.88954, 13.97016], [5.204773, 7.454899, 14.591177], [3.45418, 8.969444, 15.409909], [3.463882, 6.659599, 16.227809], [5.202417, 8.203509, 16.942342], [1.723276, 5.865529, 17.751452], [3.490229, 5.923124, 0.838077], [5.229688, 7.482962, 1.38731], [5.224892, 5.110438, 2.479378], [3.482353, 5.902021, 4.130583], [3.47837, 3.577547, 3.562377], [1.731055, 4.380308, 12.892853], [3.474307, 5.885999, 11.793179], [5.213728, 7.451669, 11.246495], [5.214733, 5.098515, 10.406669], [3.476426, 6.690681, 9.593259], [3.47682, 4.340955, 8.856556], [5.216706, 5.895271, 8.084885], [3.478368, 7.459215, 7.28554], [3.479268, 5.121614, 6.517052], [5.218465, 6.664853, 5.776191], [5.219295, 4.363096, 4.961007], [5.204483, 1.945289, 14.005083], [6.928107, 3.537044, 14.536331], [5.204025, 5.070705, 15.416137], [5.203043, 2.757944, 16.23555], [6.931092, 4.293055, 16.936779], [3.461231, 1.993912, 17.765743], [5.22921, 2.031265, 0.881463], [6.967224, 3.597579, 1.387303], [6.970171, 1.214573, 2.487723], [5.220436, 2.014032, 4.126052], [5.2193, 7.465925, 3.563965], [3.474779, 8.242894, 12.90363], [5.213439, 2.000616, 11.824536], [6.957283, 3.561141, 11.245958], [6.952822, 1.211655, 10.419472], [5.215405, 2.796799, 9.603881], [5.216123, 8.232151, 8.857915], [6.955323, 2.005392, 8.090259], [5.217411, 3.568079, 7.288726], [5.217968, 1.233603, 6.51671], [6.957167, 2.775686, 5.776982], [6.958741, 0.475432, 4.961458], [6.880532, 5.889842, 13.969099], [1.726329, 7.433578, 14.518879], [6.953195, 8.969381, 15.410048], [6.942476, 6.659325, 16.227309], [1.724178, 8.179137, 16.931709], [5.201693, 5.883333, 17.760257], [6.968313, 5.923092, 0.837606], [1.75123, 7.47709, 1.3808], [1.746029, 5.118575, 2.491536], [6.95825, 5.902279, 4.130731], [6.960596, 3.577724, 3.562554], [5.208308, 4.331461, 12.88301], [6.953298, 5.886192, 11.793151], [1.735205, 7.452125, 11.246646], [1.736361, 5.103354, 10.400848], [6.954462, 6.690646, 9.593255], [6.955266, 4.340942, 8.856692], [1.738187, 5.896543, 8.081513], [6.956533, 7.45933, 7.285498], [6.956654, 5.121664, 6.516953], [1.740195, 6.665511, 5.77423], [1.740978, 4.363186, 4.964032]]}, "relaxed_by_dft_angstrom": {"symbols": ["Ni", "Ni", "Re", "Ni", "Ni", "Ni", "Ni", "Ni", "Ni", "Ni", "Ni", "Ni", "Ni", "Ni", "Ni", "Ni", "Ni", "Ni", "Ni", "Ni", "Ni", "Ni", "Ni", "Ni", "Ni", "Ni", "Ni", "Ni", "Ni", "Ni", "Ni", "Ni", "Ni", "Ni", "Ni", "Ni", "Ni", "Ni", "Ni", "Ni", "Ni", "Ni", "Ni", "Ni", "Ni", "Ni", "Ni", "Ni", "Ni", "Ni", "Ni", "Ni", "Ni", "Ni", "Ni", "Ni", "Ni", "Ni", "Ni", "Ni", "Ni", "Ni", "Ni", "Ni", "Ni", "Ni", "Ni", "Ni", "Ni", "Ni", "Ni", "Ni", "Ni", "Ni", "Ni", "Ni", "Ni", "Ni", "Ni", "Ni", "Ni", "Ni", "Ni", "Ni", "Ni", "Ni", "Ni", "Ni"], "cell": [[6.9568, 0.0, 0.0], [0.0, 7.777939, 0.0], [-0.028987, 1.490772, 17.769768]], "positions": [[1.725914, 2.016982, 14.002104], [3.490822, 3.531824, 14.524332], [1.725121, 5.075702, 15.356688], [1.7242, 2.764201, 16.247212], [3.480036, 4.291226, 16.938949], [6.940154, 1.99379, 17.761821], [1.750519, 2.031423, 0.873603], [3.495771, 3.59646, 1.38461], [3.482869, 1.21386, 2.485842], [1.742266, 2.012887, 4.127444], [1.741772, 7.462084, 3.558142], [6.944009, 8.243009, 12.90315], [1.735504, 1.994243, 11.826492], [3.472534, 3.557602, 11.247027], [3.474967, 1.210107, 10.420023], [1.736919, 2.796775, 9.604791], [1.737593, 8.230978, 8.858506], [3.477543, 2.004894, 8.089966], [1.739047, 3.567147, 7.288205], [1.739653, 1.233006, 6.51704], [3.47997, 2.776003, 5.776261], [3.479747, 0.4755, 4.959583], [3.525059, 5.9002, 13.975373], [5.204451, 7.454197, 14.587002], [3.453538, 8.968427, 15.405879], [3.467758, 6.666166, 16.237114], [5.202159, 8.208903, 16.941456], [1.722979, 5.86738, 17.762842], [3.490311, 5.924527, 0.84297], [5.229623, 7.483095, 1.387471], [5.224938, 5.10944, 2.482512], [3.482857, 5.901423, 4.13011], [3.478912, 3.576903, 3.560885], [1.731119, 4.383147, 12.874718], [3.47706, 5.882628, 11.797786], [5.213461, 7.448026, 11.24558], [5.214532, 5.097876, 10.406064], [3.475473, 6.689838, 9.595179], [3.476264, 4.340455, 8.858635], [5.216592, 5.895095, 8.085154], [3.478657, 7.45908, 7.285921], [3.478947, 5.12087, 6.517449], [5.218652, 6.664817, 5.777622], [5.219565, 4.363539, 4.959584], [5.20416, 1.947685, 13.999424], [6.918757, 3.531488, 14.524034], [5.203747, 5.072401, 15.409781], [5.202714, 2.75835, 16.231498], [6.924477, 4.291216, 16.938848], [3.462335, 1.993778, 17.761799], [5.229003, 2.027424, 0.883343], [6.96335, 3.596521, 1.384466], [6.966968, 1.214061, 2.485802], [5.220607, 2.012976, 4.124994], [5.220232, 7.46302, 3.565047], [3.474301, 8.242157, 12.903151], [5.213869, 1.999619, 11.821327], [6.954394, 3.557761, 11.247326], [6.95405, 1.21017, 10.419979], [5.215437, 2.796043, 9.603587], [5.216, 8.231437, 8.859543], [6.955609, 2.004903, 8.089906], [5.217412, 3.568043, 7.289318], [5.218064, 1.233283, 6.516375], [6.957274, 2.776024, 5.776256], [6.959382, 0.475553, 4.959558], [6.883332, 5.900544, 13.975005], [1.72662, 7.437821, 14.509844], [6.953631, 8.968351, 15.405866], [6.937637, 6.666144, 16.236929], [1.723763, 8.179105, 16.931884], [5.201279, 5.884559, 17.758717], [6.967961, 5.924473, 0.842744], [1.751208, 7.47821, 1.379207], [1.746169, 5.112949, 2.497488], [6.958425, 5.901398, 4.130184], [6.961484, 3.576895, 3.560846], [5.208695, 4.350275, 12.887955], [6.950819, 5.882976, 11.797913], [1.735083, 7.449932, 11.249959], [1.736058, 5.101836, 10.404331], [6.955367, 6.689826, 9.595162], [6.955667, 4.340454, 8.858616], [1.73821, 5.896203, 8.08375], [6.956267, 7.45907, 7.285911], [6.957174, 5.12088, 6.517469], [1.740266, 6.665742, 5.77434], [1.741133, 4.363066, 4.963288]]}}, {"cell": "Σ5(210) tilt boundary with one Re", "site": "in place of one Ni, 0.1 Å from site 2, 11 neighbours at 2.43–2.60 Å and the next at 3.12, +0.4 µB", "energy_from_the_grain_eV": -0.014, "dft_version": "0.2.0", "k_mesh": [5, 4, 2], "energy_eV": -519410.5052066283, "stress_GPa": [[1.3845, 0.0003, -0.1366], [0.0003, 2.464, -0.2], [-0.1366, -0.2, -0.9137]], "total_site_moment_bohr_magnetons": 69.98, "start_made_by": "relaxation in the learned potential PET-OMat", "start_angstrom": {"symbols": ["Ni", "Ni", "Ni", "Ni", "Ni", "Ni", "Ni", "Ni", "Ni", "Ni", "Ni", "Ni", "Ni", "Ni", "Ni", "Ni", "Ni", "Ni", "Ni", "Ni", "Ni", "Ni", "Ni", "Ni", "Ni", "Ni", "Ni", "Ni", "Ni", "Ni", "Ni", "Re", "Ni", "Ni", "Ni", "Ni", "Ni", "Ni", "Ni", "Ni", "Ni", "Ni", "Ni", "Ni", "Ni", "Ni", "Ni", "Ni", "Ni", "Ni", "Ni", "Ni", "Ni", "Ni", "Ni", "Ni", "Ni", "Ni", "Ni", "Ni", "Ni", "Ni", "Ni", "Ni", "Ni", "Ni", "Ni", "Ni", "Ni", "Ni", "Ni", "Ni", "Ni", "Ni", "Ni", "Ni", "Ni", "Ni", "Ni", "Ni", "Ni", "Ni", "Ni", "Ni", "Ni", "Ni", "Ni", "Ni"], "cell": [[6.9568, 0.0, 0.0], [0.0, 7.777939, 0.0], [-0.028987, 1.490772, 17.769768]], "positions": [[1.724421, 1.976401, 14.003606], [3.465758, 3.537871, 14.536724], [1.726551, 5.077036, 15.398265], [1.726779, 2.770983, 16.220645], [3.462815, 4.304293, 16.914702], [6.940783, 2.003619, 17.732965], [1.760546, 2.044342, 0.821733], [3.489932, 3.598986, 1.370082], [3.486001, 1.188496, 2.456405], [1.731188, 2.000708, 4.14239], [1.715648, 7.4691, 3.537564], [6.948127, 8.240712, 12.909125], [1.733881, 1.997943, 11.826205], [3.474157, 3.561608, 11.268875], [3.475843, 1.21201, 10.428143], [1.738873, 2.802891, 9.61194], [1.741426, 8.232852, 8.875804], [3.477561, 2.011158, 8.101284], [1.740166, 3.571152, 7.296158], [1.745756, 1.232632, 6.535529], [3.479555, 2.775511, 5.792055], [3.480444, 0.477014, 4.957991], [3.465067, 5.869074, 14.006993], [5.205086, 7.425903, 14.541798], [3.463981, 8.962098, 15.395863], [3.463409, 6.660776, 16.234024], [5.198559, 8.190929, 16.916368], [1.72396, 5.888145, 17.748585], [3.489508, 5.940013, 0.874061], [5.246126, 7.503858, 1.357482], [5.238988, 5.112268, 2.470589], [3.480302, 5.896789, 4.073601], [3.48099, 3.523996, 3.552996], [1.728433, 4.354788, 12.909612], [3.474466, 5.886966, 11.828467], [5.214098, 7.450832, 11.261297], [5.213024, 5.102057, 10.423803], [3.476453, 6.685844, 9.611464], [3.477, 4.343732, 8.870053], [5.214057, 5.89778, 8.091302], [3.478426, 7.464588, 7.302461], [3.479003, 5.133579, 6.489193], [5.222915, 6.670314, 5.776498], [5.229586, 4.349363, 4.959671], [5.204679, 1.975549, 14.003923], [6.943555, 3.537169, 14.540577], [5.201934, 5.077017, 15.398951], [5.200349, 2.770938, 16.220579], [6.941714, 4.305539, 16.911813], [3.461918, 1.993063, 17.740559], [5.219011, 2.044851, 0.820279], [6.968237, 3.590634, 1.36309], [6.96396, 1.265455, 2.45311], [5.231378, 2.000453, 4.142705], [5.246198, 7.467732, 3.537482], [3.46984, 8.24269, 12.909361], [5.215649, 1.998974, 11.826184], [6.953198, 3.564028, 11.255568], [6.953974, 1.211694, 10.426414], [5.213878, 2.803021, 9.611909], [5.212593, 8.232919, 8.875968], [6.956039, 2.007905, 8.100701], [5.216654, 3.571044, 7.296026], [5.212338, 1.232877, 6.535654], [6.95821, 2.760759, 5.790402], [6.958696, 0.474133, 4.979453], [6.94266, 5.8657, 14.005735], [1.726094, 7.42579, 14.540912], [6.942854, 8.963388, 15.397918], [6.941969, 6.659746, 16.22539], [1.727303, 8.190744, 16.916398], [5.200151, 5.888158, 17.748606], [6.967398, 5.927303, 0.821227], [1.733707, 7.502733, 1.357867], [1.732336, 5.112117, 2.469633], [6.960487, 5.891689, 4.136917], [6.95854, 3.555043, 3.551285], [5.211225, 4.354297, 12.909279], [6.953427, 5.886415, 11.826447], [1.734893, 7.450732, 11.260469], [1.738299, 5.101934, 10.42344], [6.954621, 6.68779, 9.610246], [6.95541, 4.344276, 8.868004], [1.741066, 5.897799, 8.091109], [6.956771, 7.46603, 7.311139], [6.95741, 5.120892, 6.528998], [1.736713, 6.669901, 5.776025], [1.731225, 4.348419, 4.959742]]}, "relaxed_by_dft_angstrom": {"symbols": ["Ni", "Ni", "Ni", "Ni", "Ni", "Ni", "Ni", "Ni", "Ni", "Ni", "Ni", "Ni", "Ni", "Ni", "Ni", "Ni", "Ni", "Ni", "Ni", "Ni", "Ni", "Ni", "Ni", "Ni", "Ni", "Ni", "Ni", "Ni", "Ni", "Ni", "Ni", "Re", "Ni", "Ni", "Ni", "Ni", "Ni", "Ni", "Ni", "Ni", "Ni", "Ni", "Ni", "Ni", "Ni", "Ni", "Ni", "Ni", "Ni", "Ni", "Ni", "Ni", "Ni", "Ni", "Ni", "Ni", "Ni", "Ni", "Ni", "Ni", "Ni", "Ni", "Ni", "Ni", "Ni", "Ni", "Ni", "Ni", "Ni", "Ni", "Ni", "Ni", "Ni", "Ni", "Ni", "Ni", "Ni", "Ni", "Ni", "Ni", "Ni", "Ni", "Ni", "Ni", "Ni", "Ni", "Ni", "Ni"], "cell": [[6.9568, 0.0, 0.0], [0.0, 7.777939, 0.0], [-0.028987, 1.490772, 17.769768]], "positions": [[1.725244, 1.97618, 14.005779], [3.465553, 3.537211, 14.537865], [1.726835, 5.07457, 15.398243], [1.725963, 2.767429, 16.223922], [3.462895, 4.300194, 16.91647], [6.94052, 1.997162, 17.73998], [1.760383, 2.035327, 0.823041], [3.490497, 3.583909, 1.374976], [3.486152, 1.176603, 2.455018], [1.728617, 2.015479, 4.142184], [1.686777, 7.495044, 3.549512], [6.948158, 8.240998, 12.911801], [1.734179, 1.998192, 11.826971], [3.474221, 3.560519, 11.263863], [3.475263, 1.209216, 10.428487], [1.738029, 2.802276, 9.60982], [1.738915, 8.232906, 8.873864], [3.477473, 2.012115, 8.101323], [1.74275, 3.576124, 7.293296], [1.74755, 1.235402, 6.531554], [3.479516, 2.779312, 5.789652], [3.480511, 0.487064, 4.953234], [3.464931, 5.870873, 14.009057], [5.205257, 7.425246, 14.543947], [3.464322, 8.960168, 15.397772], [3.463279, 6.659068, 16.239064], [5.19713, 8.187343, 16.920747], [1.723992, 5.880684, 17.750084], [3.489422, 5.927146, 0.895409], [5.243065, 7.491369, 1.367897], [5.270312, 5.096209, 2.45276], [3.481724, 5.928238, 4.011163], [3.480743, 3.52609, 3.55389], [1.73076, 4.355132, 12.90791], [3.474691, 5.884344, 11.828923], [5.213879, 7.44968, 11.260792], [5.213986, 5.100593, 10.422786], [3.476212, 6.686154, 9.611708], [3.47685, 4.344606, 8.872604], [5.212353, 5.897006, 8.087521], [3.478301, 7.467853, 7.302971], [3.479231, 5.136413, 6.484508], [5.221983, 6.674392, 5.776844], [5.224032, 4.35619, 4.959676], [5.204829, 1.976184, 14.00575], [6.943983, 3.536616, 14.537732], [5.201786, 5.074608, 15.39818], [5.200816, 2.76744, 16.223841], [6.941321, 4.299688, 16.908925], [3.461915, 1.98645, 17.744361], [5.219265, 2.035221, 0.822665], [6.968185, 3.577041, 1.361668], [6.964192, 1.26552, 2.445432], [5.234055, 2.015596, 4.141748], [5.275426, 7.495001, 3.549224], [3.469746, 8.241634, 12.911058], [5.215141, 1.998138, 11.826938], [6.952606, 3.562806, 11.257051], [6.953705, 1.211947, 10.427366], [5.214499, 2.802243, 9.609808], [5.214729, 8.232893, 8.873844], [6.955864, 2.009072, 8.096324], [5.213982, 3.576133, 7.293275], [5.210355, 1.23542, 6.531521], [6.957905, 2.768852, 5.792258], [6.958771, 0.487285, 4.998171], [6.9435, 5.866392, 14.007396], [1.725805, 7.42533, 14.544201], [6.942729, 8.962251, 15.40153], [6.941801, 6.657138, 16.227476], [1.728652, 8.187277, 16.921039], [5.199791, 5.880891, 17.749896], [6.968106, 5.921557, 0.817437], [1.737477, 7.491285, 1.368438], [1.70078, 5.095261, 2.452027], [6.960024, 5.894571, 4.140204], [6.959781, 3.564977, 3.556523], [5.208907, 4.355169, 12.907998], [6.953028, 5.887007, 11.82699], [1.734529, 7.44967, 11.26093], [1.736656, 5.100588, 10.422806], [6.954685, 6.686227, 9.609201], [6.955256, 4.344078, 8.867809], [1.742688, 5.896988, 8.087421], [6.956776, 7.466237, 7.315631], [6.957415, 5.123074, 6.524341], [1.7374, 6.674351, 5.776652], [1.736889, 4.356215, 4.959893]]}}, {"cell": "clean Σ9(221) tilt boundary", "dft_version": "0.2.0", "k_mesh": [5, 5, 2], "energy_eV": -561138.5082560682, "stress_GPa": [[1.4584, -0.0, 0.0], [-0.0, -0.1694, -0.0], [0.0, -0.0, -0.5328]], "total_site_moment_bohr_magnetons": 76.3, "start_made_by": "relaxation in the learned potential PET-OMat", "start_angstrom": {"symbols": ["Ni", "Ni", "Ni", "Ni", "Ni", "Ni", "Ni", "Ni", "Ni", "Ni", "Ni", "Ni", "Ni", "Ni", "Ni", "Ni", "Ni", "Ni", "Ni", "Ni", "Ni", "Ni", "Ni", "Ni", "Ni", "Ni", "Ni", "Ni", "Ni", "Ni", "Ni", "Ni", "Ni", "Ni", "Ni", "Ni", "Ni", "Ni", "Ni", "Ni", "Ni", "Ni", "Ni", "Ni", "Ni", "Ni", "Ni", "Ni", "Ni", "Ni", "Ni", "Ni", "Ni", "Ni", "Ni", "Ni", "Ni", "Ni", "Ni", "Ni", "Ni", "Ni", "Ni", "Ni", "Ni", "Ni", "Ni", "Ni", "Ni", "Ni", "Ni", "Ni", "Ni", "Ni", "Ni", "Ni", "Ni", "Ni", "Ni", "Ni", "Ni", "Ni", "Ni", "Ni", "Ni", "Ni", "Ni", "Ni", "Ni", "Ni", "Ni", "Ni", "Ni", "Ni", "Ni", "Ni"], "cell": [[7.378801, -0.0, -0.0], [0.0, 7.378801, -0.0], [0.0, 0.0, 19.057389]], "positions": [[3.07473, 4.954453, 14.376013], [4.304531, 1.265053, 15.427289], [3.07473, 3.251976, 15.909833], [4.304531, 5.379614, 16.408877], [3.07473, 7.372618, 17.054974], [4.304531, 2.057032, 17.678856], [3.07473, 4.133414, 18.191449], [4.304531, 6.157367, 18.790021], [0.61513, 0.814702, 0.331964], [1.84493, 2.904012, 0.885254], [0.61513, 4.940148, 1.484586], [1.84493, 6.964101, 2.083158], [0.61513, 1.661682, 2.595752], [1.84493, 3.724896, 3.219634], [0.61513, 5.717901, 3.86573], [1.84493, 0.466738, 4.364774], [1.84493, 6.941376, 13.893469], [3.07473, 1.690213, 13.394425], [1.84493, 3.683218, 12.748328], [3.07473, 5.746432, 12.124446], [1.84493, 0.444014, 11.611853], [3.07473, 2.467966, 11.013281], [1.84493, 4.504102, 10.413949], [3.07473, 6.593412, 9.860659], [1.84493, 1.250748, 9.261327], [3.07473, 3.2747, 8.662755], [1.84493, 5.351082, 8.150161], [3.07473, 0.035496, 7.526279], [1.84493, 2.0285, 6.880183], [3.07473, 4.156139, 6.381139], [1.84493, 6.143061, 5.898594], [3.07473, 2.453661, 4.847318], [5.534331, 4.954453, 14.376013], [6.764131, 1.265053, 15.427289], [5.534331, 3.251976, 15.909833], [6.764131, 5.379614, 16.408877], [5.534331, 7.372618, 17.054974], [6.764131, 2.057032, 17.678856], [5.534331, 4.133414, 18.191449], [6.764131, 6.157367, 18.790021], [3.07473, 0.814702, 0.331964], [4.304531, 2.904012, 0.885254], [3.07473, 4.940148, 1.484586], [4.304531, 6.964101, 2.083158], [3.07473, 1.661682, 2.595752], [4.304531, 3.724896, 3.219634], [3.07473, 5.717901, 3.86573], [4.304531, 0.466738, 4.364774], [4.304531, 6.941376, 13.893469], [5.534331, 1.690213, 13.394425], [4.304531, 3.683218, 12.748328], [5.534331, 5.746432, 12.124446], [4.304531, 0.444014, 11.611853], [5.534331, 2.467966, 11.013281], [4.304531, 4.504102, 10.413949], [5.534331, 6.593412, 9.860659], [4.304531, 1.250748, 9.261327], [5.534331, 3.2747, 8.662755], [4.304531, 5.351082, 8.150161], [5.534331, 0.035496, 7.526279], [4.304531, 2.0285, 6.880183], [5.534331, 4.156139, 6.381139], [4.304531, 6.143061, 5.898594], [5.534331, 2.453661, 4.847318], [0.61513, 4.954453, 14.376013], [1.84493, 1.265053, 15.427289], [0.61513, 3.251976, 15.909833], [1.84493, 5.379614, 16.408877], [0.61513, 7.372618, 17.054974], [1.84493, 2.057032, 17.678856], [0.61513, 4.133414, 18.191449], [1.84493, 6.157367, 18.790021], [5.534331, 0.814702, 0.331964], [6.764131, 2.904012, 0.885254], [5.534331, 4.940148, 1.484586], [6.764131, 6.964101, 2.083158], [5.534331, 1.661682, 2.595752], [6.764131, 3.724896, 3.219634], [5.534331, 5.717901, 3.86573], [6.764131, 0.466738, 4.364774], [6.764131, 6.941376, 13.893469], [0.61513, 1.690213, 13.394425], [6.764131, 3.683218, 12.748328], [0.61513, 5.746432, 12.124446], [6.764131, 0.444014, 11.611853], [0.61513, 2.467966, 11.013281], [6.764131, 4.504102, 10.413949], [0.61513, 6.593412, 9.860659], [6.764131, 1.250748, 9.261327], [0.61513, 3.2747, 8.662755], [6.764131, 5.351082, 8.150161], [0.61513, 0.035496, 7.526279], [6.764131, 2.0285, 6.880183], [0.61513, 4.156139, 6.381139], [6.764131, 6.143061, 5.898594], [0.61513, 2.453661, 4.847318]]}, "relaxed_by_dft_angstrom": {"symbols": ["Ni", "Ni", "Ni", "Ni", "Ni", "Ni", "Ni", "Ni", "Ni", "Ni", "Ni", "Ni", "Ni", "Ni", "Ni", "Ni", "Ni", "Ni", "Ni", "Ni", "Ni", "Ni", "Ni", "Ni", "Ni", "Ni", "Ni", "Ni", "Ni", "Ni", "Ni", "Ni", "Ni", "Ni", "Ni", "Ni", "Ni", "Ni", "Ni", "Ni", "Ni", "Ni", "Ni", "Ni", "Ni", "Ni", "Ni", "Ni", "Ni", "Ni", "Ni", "Ni", "Ni", "Ni", "Ni", "Ni", "Ni", "Ni", "Ni", "Ni", "Ni", "Ni", "Ni", "Ni", "Ni", "Ni", "Ni", "Ni", "Ni", "Ni", "Ni", "Ni", "Ni", "Ni", "Ni", "Ni", "Ni", "Ni", "Ni", "Ni", "Ni", "Ni", "Ni", "Ni", "Ni", "Ni", "Ni", "Ni", "Ni", "Ni", "Ni", "Ni", "Ni", "Ni", "Ni", "Ni"], "cell": [[7.378801, 0.0, 0.0], [0.0, 7.378801, 0.0], [0.0, 0.0, 19.057389]], "positions": [[3.07473, 4.957067, 14.374823], [4.304531, 1.267666, 15.428479], [3.07473, 3.258985, 15.918489], [4.304531, 5.375549, 16.419784], [3.07473, 7.376169, 17.06123], [4.304531, 2.056796, 17.678115], [3.07473, 4.130511, 18.196071], [4.304531, 6.160526, 18.795124], [0.61513, 0.817953, 0.330651], [1.84493, 2.90076, 0.886568], [0.61513, 4.936989, 1.479484], [1.84493, 6.967003, 2.078536], [0.61513, 1.661918, 2.596492], [1.84493, 3.721346, 3.213377], [0.61513, 5.721965, 3.854824], [1.84493, 0.459728, 4.356119], [1.84493, 6.948386, 13.884813], [3.07473, 1.686149, 13.383518], [1.84493, 3.686769, 12.742072], [3.07473, 5.746197, 12.125187], [1.84493, 0.441111, 11.607231], [3.07473, 2.471125, 11.008178], [1.84493, 4.507354, 10.415262], [3.07473, 6.590161, 9.859345], [1.84493, 1.247589, 9.266429], [3.07473, 3.277603, 8.667377], [1.84493, 5.351318, 8.149421], [3.07473, 0.031945, 7.532536], [1.84493, 2.032565, 6.891089], [3.07473, 4.149129, 6.389794], [1.84493, 6.140448, 5.899784], [3.07473, 2.451047, 4.846129], [5.534331, 4.957067, 14.374823], [6.764131, 1.267666, 15.428479], [5.534331, 3.258985, 15.918489], [6.764131, 5.375549, 16.419784], [5.534331, 7.376169, 17.06123], [6.764131, 2.056796, 17.678115], [5.534331, 4.130511, 18.196071], [6.764131, 6.160526, 18.795124], [3.07473, 0.817953, 0.330651], [4.304531, 2.90076, 0.886568], [3.07473, 4.936989, 1.479484], [4.304531, 6.967003, 2.078536], [3.07473, 1.661918, 2.596492], [4.304531, 3.721346, 3.213377], [3.07473, 5.721965, 3.854824], [4.304531, 0.459728, 4.356119], [4.304531, 6.948386, 13.884813], [5.534331, 1.686149, 13.383518], [4.304531, 3.686769, 12.742072], [5.534331, 5.746197, 12.125187], [4.304531, 0.441111, 11.607231], [5.534331, 2.471125, 11.008178], [4.304531, 4.507354, 10.415262], [5.534331, 6.590161, 9.859345], [4.304531, 1.247589, 9.266429], [5.534331, 3.277603, 8.667377], [4.304531, 5.351318, 8.149421], [5.534331, 0.031945, 7.532536], [4.304531, 2.032565, 6.891089], [5.534331, 4.149129, 6.389794], [4.304531, 6.140448, 5.899784], [5.534331, 2.451047, 4.846129], [0.61513, 4.957067, 14.374823], [1.84493, 1.267666, 15.428479], [0.61513, 3.258985, 15.918489], [1.84493, 5.375549, 16.419784], [0.61513, 7.376169, 17.06123], [1.84493, 2.056796, 17.678115], [0.61513, 4.130511, 18.196071], [1.84493, 6.160526, 18.795124], [5.534331, 0.817953, 0.330651], [6.764131, 2.90076, 0.886568], [5.534331, 4.936989, 1.479484], [6.764131, 6.967003, 2.078536], [5.534331, 1.661918, 2.596492], [6.764131, 3.721346, 3.213377], [5.534331, 5.721965, 3.854824], [6.764131, 0.459728, 4.356119], [6.764131, 6.948386, 13.884813], [0.61513, 1.686149, 13.383518], [6.764131, 3.686769, 12.742072], [0.61513, 5.746197, 12.125187], [6.764131, 0.441111, 11.607231], [0.61513, 2.471125, 11.008178], [6.764131, 4.507354, 10.415262], [0.61513, 6.590161, 9.859345], [6.764131, 1.247589, 9.266429], [0.61513, 3.277603, 8.667377], [6.764131, 5.351318, 8.149421], [0.61513, 0.031945, 7.532536], [6.764131, 2.032565, 6.891089], [0.61513, 4.149129, 6.389794], [6.764131, 6.140448, 5.899784], [0.61513, 2.451047, 4.846129]]}}, {"cell": "Σ9(221) tilt boundary with one Re", "site": "in place of one Ni, 0.1 Å from site 3, with like sites only 2.46 Å apart, 12 neighbours at 2.43–2.87 Å and the next at 3.31, +0.2 µB", "energy_from_the_grain_eV": -0.086, "dft_version": "0.2.0", "k_mesh": [5, 5, 2], "energy_eV": -566173.6106112602, "stress_GPa": [[0.6867, -0.0, -0.0], [-0.0, -0.7196, 0.1727], [-0.0, 0.1727, -1.2809]], "total_site_moment_bohr_magnetons": 73.76, "start_made_by": "relaxation in the learned potential PET-OMat", "start_angstrom": {"symbols": ["Ni", "Ni", "Ni", "Ni", "Ni", "Ni", "Ni", "Ni", "Ni", "Ni", "Ni", "Ni", "Ni", "Ni", "Ni", "Ni", "Ni", "Ni", "Ni", "Ni", "Ni", "Ni", "Ni", "Ni", "Ni", "Ni", "Ni", "Ni", "Re", "Ni", "Ni", "Ni", "Ni", "Ni", "Ni", "Ni", "Ni", "Ni", "Ni", "Ni", "Ni", "Ni", "Ni", "Ni", "Ni", "Ni", "Ni", "Ni", "Ni", "Ni", "Ni", "Ni", "Ni", "Ni", "Ni", "Ni", "Ni", "Ni", "Ni", "Ni", "Ni", "Ni", "Ni", "Ni", "Ni", "Ni", "Ni", "Ni", "Ni", "Ni", "Ni", "Ni", "Ni", "Ni", "Ni", "Ni", "Ni", "Ni", "Ni", "Ni", "Ni", "Ni", "Ni", "Ni", "Ni", "Ni", "Ni", "Ni", "Ni", "Ni", "Ni", "Ni", "Ni", "Ni", "Ni", "Ni"], "cell": [[7.378801, 0.0, 0.0], [0.0, 7.378801, 0.0], [0.0, 0.0, 19.057389]], "positions": [[3.07703, 4.947012, 14.380591], [4.305232, 1.280891, 15.430962], [3.075928, 3.267394, 15.93112], [4.305283, 5.389932, 16.41888], [3.075964, 7.389732, 17.059913], [4.305393, 2.067584, 17.682419], [3.075489, 4.145656, 18.196206], [4.304896, 6.176718, 18.790773], [0.616799, 0.829575, 0.330711], [1.845874, 2.917114, 0.884582], [0.617056, 4.957791, 1.474348], [1.845874, 6.980427, 2.083397], [0.619343, 1.674314, 2.589091], [1.845874, 3.746347, 3.198377], [0.616193, 5.741046, 3.86416], [1.845874, 0.482191, 4.386546], [1.845874, 6.938078, 13.91891], [3.075302, 1.67594, 13.388541], [1.845874, 3.675696, 12.751619], [3.074651, 5.735797, 12.141525], [1.845874, 0.424248, 11.636046], [3.07539, 2.459952, 11.01884], [1.845874, 4.493035, 10.426424], [3.076733, 6.572365, 9.880253], [1.845874, 1.228816, 9.288398], [3.072343, 3.259905, 8.658051], [1.845874, 5.348085, 8.167442], [3.084753, 0.015496, 7.554499], [1.845874, 2.007901, 6.865519], [3.081394, 4.169999, 6.392753], [1.845874, 6.151349, 5.909545], [3.091923, 2.467343, 4.81787], [5.535275, 4.950117, 14.382644], [6.765317, 1.280891, 15.430962], [5.535275, 3.266623, 15.929242], [6.765267, 5.389932, 16.41888], [5.535275, 7.389522, 17.059642], [6.765157, 2.067584, 17.682419], [5.535275, 4.144677, 18.194073], [6.765654, 6.176718, 18.790773], [3.07495, 0.829575, 0.330711], [4.304738, 2.917664, 0.884584], [3.074693, 4.957791, 1.474348], [4.305082, 6.982098, 2.077686], [3.072406, 1.674314, 2.589091], [4.309898, 3.753776, 3.195318], [3.075556, 5.741046, 3.86416], [4.312886, 0.472601, 4.342935], [4.304655, 6.943356, 13.90419], [5.535275, 1.675318, 13.387701], [4.305884, 3.676457, 12.751906], [5.535275, 5.744793, 12.149012], [4.304178, 0.430273, 11.619464], [5.535275, 2.461148, 11.019899], [4.310018, 4.498299, 10.435118], [5.535275, 6.572119, 9.877491], [4.311682, 1.23357, 9.287683], [5.535275, 3.255348, 8.681305], [4.312949, 5.329048, 8.166612], [5.535275, 0.021227, 7.564373], [4.308609, 2.020728, 6.880075], [5.535275, 4.160351, 6.400931], [4.318503, 6.172346, 5.911073], [5.535275, 2.483905, 4.832269], [0.614719, 4.947012, 14.380591], [1.845874, 1.284058, 15.432518], [0.615821, 3.267394, 15.93112], [1.845874, 5.391425, 16.417243], [0.615785, 7.389732, 17.059913], [1.845874, 2.067994, 17.683102], [0.61626, 4.145656, 18.196206], [1.845874, 6.175894, 18.789685], [5.535275, 0.831319, 0.330916], [6.765811, 2.917664, 0.884584], [5.535275, 4.961165, 1.463338], [6.765467, 6.982098, 2.077686], [5.535275, 1.683433, 2.591121], [6.760652, 3.753776, 3.195318], [5.535275, 5.740503, 3.858176], [6.757663, 0.472601, 4.342935], [6.765894, 6.943356, 13.90419], [0.616447, 1.67594, 13.388541], [6.764665, 3.676457, 12.751906], [0.617098, 5.735797, 12.141525], [6.766372, 0.430273, 11.619464], [0.616359, 2.459952, 11.01884], [6.760532, 4.498299, 10.435118], [0.615016, 6.572365, 9.880253], [6.758868, 1.23357, 9.287683], [0.619406, 3.259905, 8.658051], [6.7576, 5.329048, 8.166612], [0.606995, 0.015496, 7.554499], [6.76194, 2.020728, 6.880075], [0.610355, 4.169999, 6.392753], [6.752047, 6.172346, 5.911073], [0.599826, 2.467343, 4.81787]]}, "relaxed_by_dft_angstrom": {"symbols": ["Ni", "Ni", "Ni", "Ni", "Ni", "Ni", "Ni", "Ni", "Ni", "Ni", "Ni", "Ni", "Ni", "Ni", "Ni", "Ni", "Ni", "Ni", "Ni", "Ni", "Ni", "Ni", "Ni", "Ni", "Ni", "Ni", "Ni", "Ni", "Re", "Ni", "Ni", "Ni", "Ni", "Ni", "Ni", "Ni", "Ni", "Ni", "Ni", "Ni", "Ni", "Ni", "Ni", "Ni", "Ni", "Ni", "Ni", "Ni", "Ni", "Ni", "Ni", "Ni", "Ni", "Ni", "Ni", "Ni", "Ni", "Ni", "Ni", "Ni", "Ni", "Ni", "Ni", "Ni", "Ni", "Ni", "Ni", "Ni", "Ni", "Ni", "Ni", "Ni", "Ni", "Ni", "Ni", "Ni", "Ni", "Ni", "Ni", "Ni", "Ni", "Ni", "Ni", "Ni", "Ni", "Ni", "Ni", "Ni", "Ni", "Ni", "Ni", "Ni", "Ni", "Ni", "Ni", "Ni"], "cell": [[7.378801, 0.0, 0.0], [0.0, 7.378801, 0.0], [0.0, 0.0, 19.057389]], "positions": [[3.076729, 4.951499, 14.382457], [4.306072, 1.279117, 15.431566], [3.077087, 3.266768, 15.927525], [4.305496, 5.388969, 16.418395], [3.075614, 7.389341, 17.059881], [4.306011, 2.068048, 17.681966], [3.075491, 4.145651, 18.194204], [4.305615, 6.175598, 18.791154], [0.616853, 0.829536, 0.328835], [1.845874, 2.918016, 0.880909], [0.617258, 4.956817, 1.475965], [1.845874, 6.979365, 2.080039], [0.618655, 1.677698, 2.58535], [1.845874, 3.742461, 3.195083], [0.620464, 5.737929, 3.86773], [1.845874, 0.493256, 4.378168], [1.845874, 6.940397, 13.914773], [3.076299, 1.677395, 13.388658], [1.845874, 3.676828, 12.756868], [3.073867, 5.736031, 12.141192], [1.845874, 0.425004, 11.639531], [3.074473, 2.460874, 11.018454], [1.845874, 4.489329, 10.428278], [3.076259, 6.571706, 9.884399], [1.845874, 1.227558, 9.293971], [3.068411, 3.260827, 8.660323], [1.845874, 5.350469, 8.170906], [3.095872, 0.003088, 7.567306], [1.845874, 1.973497, 6.838179], [3.081794, 4.177424, 6.397714], [1.845874, 6.17006, 5.914566], [3.096902, 2.477804, 4.817737], [5.535275, 4.951383, 14.381766], [6.764478, 1.279117, 15.431566], [5.535275, 3.266613, 15.926262], [6.765054, 5.388969, 16.418395], [5.535275, 7.38876, 17.060002], [6.764539, 2.068048, 17.681966], [5.535275, 4.143879, 18.193058], [6.764934, 6.175598, 18.791154], [3.074896, 0.829536, 0.328835], [4.304367, 2.918402, 0.883486], [3.074491, 4.956817, 1.475965], [4.302889, 6.98235, 2.078566], [3.073094, 1.677698, 2.58535], [4.316083, 3.755268, 3.192729], [3.071284, 5.737929, 3.86773], [4.309202, 0.472868, 4.343328], [4.304922, 6.943806, 13.901609], [5.535275, 1.678847, 13.389684], [4.304419, 3.678717, 12.753094], [5.535275, 5.742977, 12.145503], [4.304252, 0.432011, 11.62206], [5.535275, 2.462354, 11.021148], [4.310418, 4.498223, 10.437476], [5.535275, 6.572828, 9.876022], [4.314884, 1.23467, 9.288108], [5.535275, 3.257705, 8.677844], [4.315831, 5.32212, 8.168634], [5.535275, 0.017882, 7.561531], [4.311113, 2.024106, 6.883149], [5.535275, 4.155618, 6.396295], [4.318374, 6.170043, 5.909239], [5.535275, 2.47261, 4.833544], [0.61502, 4.951499, 14.382457], [1.845874, 1.283552, 15.432049], [0.614662, 3.266768, 15.927525], [1.845874, 5.390169, 16.419051], [0.616135, 7.389341, 17.059881], [1.845874, 2.068304, 17.681372], [0.616258, 4.145651, 18.194204], [1.845874, 6.174249, 18.789492], [5.535275, 0.829749, 0.329667], [6.766183, 2.918402, 0.883486], [5.535275, 4.961948, 1.463218], [6.767661, 6.98235, 2.078566], [5.535275, 1.683226, 2.588853], [6.754467, 3.755268, 3.192729], [5.535275, 5.745244, 3.855577], [6.761348, 0.472868, 4.343328], [6.765627, 6.943806, 13.901609], [0.615449, 1.677395, 13.388658], [6.766131, 3.678717, 12.753094], [0.617881, 5.736031, 12.141192], [6.766297, 0.432011, 11.62206], [0.617276, 2.460874, 11.018454], [6.760132, 4.498223, 10.437476], [0.615489, 6.571706, 9.884399], [6.755666, 1.23467, 9.288108], [0.623338, 3.260827, 8.660323], [6.754718, 5.32212, 8.168634], [0.595877, 0.003088, 7.567306], [6.759437, 2.024106, 6.883149], [0.609954, 4.177424, 6.397714], [6.752176, 6.170043, 5.909239], [0.594846, 2.477804, 4.817737]]}}, {"cell": "Σ9(221) tilt boundary with one Re", "site": "in place of one Ni, 0.0 Å from site 6, with like sites only 2.45 Å apart, 12 neighbours at 2.46–2.53 Å and the next at 3.42, +0.2 µB", "energy_from_the_grain_eV": -0.07, "dft_version": "0.2.0", "k_mesh": [5, 5, 2], "energy_eV": -566173.597232604, "stress_GPa": [[0.6103, -0.0, -0.0], [-0.0, -0.9176, 0.1297], [-0.0, 0.1297, -1.1022]], "total_site_moment_bohr_magnetons": 73.51, "start_made_by": "relaxation in the learned potential PET-OMat", "start_angstrom": {"symbols": ["Ni", "Ni", "Ni", "Ni", "Ni", "Ni", "Ni", "Ni", "Ni", "Ni", "Ni", "Ni", "Ni", "Ni", "Ni", "Ni", "Ni", "Ni", "Ni", "Ni", "Ni", "Ni", "Ni", "Ni", "Ni", "Ni", "Ni", "Ni", "Ni", "Ni", "Ni", "Ni", "Ni", "Ni", "Ni", "Ni", "Ni", "Ni", "Ni", "Ni", "Ni", "Ni", "Ni", "Ni", "Ni", "Ni", "Ni", "Ni", "Ni", "Ni", "Ni", "Ni", "Re", "Ni", "Ni", "Ni", "Ni", "Ni", "Ni", "Ni", "Ni", "Ni", "Ni", "Ni", "Ni", "Ni", "Ni", "Ni", "Ni", "Ni", "Ni", "Ni", "Ni", "Ni", "Ni", "Ni", "Ni", "Ni", "Ni", "Ni", "Ni", "Ni", "Ni", "Ni", "Ni", "Ni", "Ni", "Ni", "Ni", "Ni", "Ni", "Ni", "Ni", "Ni", "Ni", "Ni"], "cell": [[7.378801, 0.0, 0.0], [0.0, 7.378801, 0.0], [0.0, 0.0, 19.057389]], "positions": [[3.072412, 4.932143, 14.380748], [4.305475, 1.276022, 15.457748], [3.072964, 3.255889, 15.93945], [4.305475, 5.367806, 16.427455], [3.07733, 7.371033, 17.070053], [4.305475, 2.05656, 17.695835], [3.074847, 4.130909, 18.207885], [4.305475, 6.158703, 18.803652], [0.616074, 0.815638, 0.339634], [1.845609, 2.90103, 0.893054], [0.616074, 4.936464, 1.485], [1.845886, 6.965683, 2.084284], [0.616074, 1.662433, 2.598999], [1.845255, 3.722466, 3.2175], [0.616074, 5.721679, 3.859139], [1.846395, 0.461297, 4.354855], [1.842371, 6.941258, 13.910739], [3.070381, 1.717123, 13.409089], [1.830853, 3.685409, 12.738494], [3.071054, 5.741372, 12.133381], [1.846751, 0.452311, 11.620087], [3.068185, 2.490867, 11.005338], [1.836587, 4.532579, 10.406351], [3.07303, 6.603315, 9.85944], [1.838059, 1.263459, 9.257075], [3.07431, 3.293903, 8.660917], [1.839325, 5.356248, 8.135637], [3.075661, 0.042831, 7.530361], [1.847189, 2.0425, 6.891906], [3.076399, 4.157784, 6.382809], [1.846398, 6.149326, 5.899472], [3.072906, 2.453797, 4.845332], [5.538537, 4.932143, 14.380748], [6.768177, 1.260852, 15.448045], [5.537986, 3.255889, 15.93945], [6.764982, 5.376029, 16.422732], [5.533619, 7.371033, 17.070053], [6.766042, 2.053837, 17.690287], [5.536102, 4.130909, 18.207885], [6.764596, 6.158463, 18.803314], [3.075468, 0.815869, 0.339176], [4.305475, 2.901708, 0.896272], [3.075584, 4.937335, 1.486894], [4.305475, 6.966901, 2.085586], [3.075503, 1.66283, 2.599868], [4.305475, 3.722724, 3.218158], [3.076191, 5.722056, 3.8601], [4.305475, 0.46516, 4.359437], [4.305475, 6.941818, 13.93279], [5.540568, 1.717123, 13.409089], [4.305475, 3.70019, 12.737869], [5.539895, 5.741372, 12.133381], [4.305475, 0.455317, 11.650219], [5.542764, 2.490867, 11.005338], [4.305475, 4.515721, 10.405007], [5.537919, 6.603315, 9.85944], [4.305475, 1.26563, 9.264508], [5.536639, 3.293903, 8.660917], [4.305475, 5.363585, 8.144662], [5.535288, 0.042831, 7.530361], [4.305475, 2.045721, 6.878518], [5.53455, 4.157784, 6.382809], [4.305475, 6.150088, 5.901092], [5.538043, 2.453797, 4.845332], [0.616074, 4.946938, 14.376918], [1.842772, 1.260852, 15.448045], [0.616074, 3.255935, 15.926597], [1.845967, 5.376029, 16.422732], [0.616074, 7.369394, 17.077088], [1.844907, 2.053837, 17.690287], [0.616074, 4.130379, 18.201335], [1.846353, 6.158463, 18.803314], [5.535482, 0.815869, 0.339176], [6.76534, 2.90103, 0.893054], [5.535365, 4.937335, 1.486894], [6.765063, 6.965683, 2.084284], [5.535446, 1.66283, 2.599868], [6.765694, 3.722466, 3.2175], [5.534758, 5.722056, 3.8601], [6.764554, 0.461297, 4.354855], [6.768578, 6.941258, 13.910739], [0.616074, 1.680972, 13.400429], [6.780096, 3.685409, 12.738494], [0.616074, 5.753709, 12.128259], [6.764198, 0.452311, 11.620087], [0.616074, 2.485374, 11.001864], [6.774363, 4.532579, 10.406351], [0.616074, 6.611646, 9.851802], [6.77289, 1.263459, 9.257075], [0.616074, 3.294465, 8.661736], [6.771624, 5.356248, 8.135637], [0.616074, 0.042123, 7.527168], [6.76376, 2.0425, 6.891906], [0.616074, 4.152681, 6.367607], [6.764552, 6.149326, 5.899472], [0.616074, 2.446451, 4.846027]]}, "relaxed_by_dft_angstrom": {"symbols": ["Ni", "Ni", "Ni", "Ni", "Ni", "Ni", "Ni", "Ni", "Ni", "Ni", "Ni", "Ni", "Ni", "Ni", "Ni", "Ni", "Ni", "Ni", "Ni", "Ni", "Ni", "Ni", "Ni", "Ni", "Ni", "Ni", "Ni", "Ni", "Ni", "Ni", "Ni", "Ni", "Ni", "Ni", "Ni", "Ni", "Ni", "Ni", "Ni", "Ni", "Ni", "Ni", "Ni", "Ni", "Ni", "Ni", "Ni", "Ni", "Ni", "Ni", "Ni", "Ni", "Re", "Ni", "Ni", "Ni", "Ni", "Ni", "Ni", "Ni", "Ni", "Ni", "Ni", "Ni", "Ni", "Ni", "Ni", "Ni", "Ni", "Ni", "Ni", "Ni", "Ni", "Ni", "Ni", "Ni", "Ni", "Ni", "Ni", "Ni", "Ni", "Ni", "Ni", "Ni", "Ni", "Ni", "Ni", "Ni", "Ni", "Ni", "Ni", "Ni", "Ni", "Ni", "Ni", "Ni"], "cell": [[7.378801, 0.0, 0.0], [0.0, 7.378801, 0.0], [0.0, 0.0, 19.057389]], "positions": [[3.073615, 4.937495, 14.38092], [4.305475, 1.272966, 15.452528], [3.071716, 3.252469, 15.932315], [4.305475, 5.365684, 16.428189], [3.07779, 7.370989, 17.071473], [4.305475, 2.057393, 17.69347], [3.074075, 4.129565, 18.204523], [4.305475, 6.156948, 18.803198], [0.616074, 0.814922, 0.338909], [1.845331, 2.900713, 0.892774], [0.616074, 4.936694, 1.485567], [1.846188, 6.96579, 2.084555], [0.616074, 1.662553, 2.599117], [1.845752, 3.723092, 3.217362], [0.616074, 5.722157, 3.859127], [1.845736, 0.463606, 4.356331], [1.841484, 6.939247, 13.91479], [3.062158, 1.728953, 13.420529], [1.82904, 3.685949, 12.741686], [3.06608, 5.739093, 12.131775], [1.842745, 0.452776, 11.615984], [3.063255, 2.494211, 11.004966], [1.835893, 4.534125, 10.408542], [3.071147, 6.600493, 9.855795], [1.834617, 1.263441, 9.253731], [3.07531, 3.291922, 8.662143], [1.838328, 5.35317, 8.136414], [3.076887, 0.041, 7.531778], [1.847395, 2.040524, 6.889692], [3.076806, 4.15779, 6.386582], [1.847771, 6.148435, 5.89817], [3.074315, 2.455359, 4.845347], [5.537334, 4.937495, 14.38092], [6.77063, 1.256619, 15.447446], [5.539233, 3.252469, 15.932315], [6.764157, 5.37497, 16.422311], [5.533159, 7.370989, 17.071473], [6.765921, 2.053886, 17.688734], [5.536874, 4.129565, 18.204523], [6.764607, 6.157368, 18.802573], [3.075629, 0.815247, 0.338038], [4.305475, 2.901696, 0.89407], [3.075239, 4.936915, 1.485558], [4.305475, 6.967399, 2.085193], [3.075436, 1.6629, 2.599969], [4.305475, 3.723742, 3.217529], [3.076682, 5.722979, 3.859157], [4.305475, 0.465066, 4.36038], [4.305475, 6.936474, 13.943657], [5.548791, 1.728953, 13.420529], [4.305475, 3.706206, 12.741336], [5.54487, 5.739093, 12.131775], [4.305475, 0.46267, 11.657679], [5.547694, 2.494211, 11.004966], [4.305475, 4.507934, 10.406318], [5.539802, 6.600493, 9.855795], [4.305475, 1.265232, 9.255212], [5.535639, 3.291922, 8.662143], [4.305475, 5.365286, 8.148146], [5.534062, 0.041, 7.531778], [4.305475, 2.045384, 6.874368], [5.534143, 4.15779, 6.386582], [4.305475, 6.147885, 5.899683], [5.536634, 2.455359, 4.845347], [0.616074, 4.94927, 14.377548], [1.840319, 1.256619, 15.447446], [0.616074, 3.254454, 15.921153], [1.846792, 5.37497, 16.422311], [0.616074, 7.368589, 17.077654], [1.845029, 2.053886, 17.688734], [0.616074, 4.129613, 18.200406], [1.846342, 6.157368, 18.802573], [5.53532, 0.815247, 0.338038], [6.765618, 2.900713, 0.892774], [5.535711, 4.936915, 1.485558], [6.764762, 6.96579, 2.084555], [5.535513, 1.6629, 2.599969], [6.765197, 3.723092, 3.217362], [5.534267, 5.722979, 3.859157], [6.765214, 0.463606, 4.356331], [6.769465, 6.939247, 13.91479], [0.616074, 1.683981, 13.3971], [6.781909, 3.685949, 12.741686], [0.616074, 5.756659, 12.129546], [6.768205, 0.452776, 11.615984], [0.616074, 2.485452, 11.003083], [6.775057, 4.534125, 10.408542], [0.616074, 6.607991, 9.854955], [6.776332, 1.263441, 9.253731], [0.616074, 3.295179, 8.66273], [6.772621, 5.35317, 8.136414], [0.616074, 0.038675, 7.526461], [6.763555, 2.040524, 6.889692], [0.616074, 4.155441, 6.373532], [6.763178, 6.148435, 5.89817], [0.616074, 2.451763, 4.845992]]}}, {"cell": "Σ9(221) tilt boundary with one Re", "site": "in place of one Ni, 0.2 Å from site 2, with like sites only 2.46 Å apart, 11 neighbours at 2.32–2.72 Å and the next at 3.25, +0.3 µB", "energy_from_the_grain_eV": -0.031, "dft_version": "0.2.0", "k_mesh": [5, 5, 2], "energy_eV": -566173.5602856082, "stress_GPa": [[0.7673, -0.0, -0.0], [-0.0, -0.7684, 0.1392], [-0.0, 0.1392, -0.9953]], "total_site_moment_bohr_magnetons": 73.86, "start_made_by": "relaxation in the learned potential PET-OMat", "start_angstrom": {"symbols": ["Ni", "Ni", "Ni", "Ni", "Ni", "Ni", "Ni", "Ni", "Ni", "Ni", "Ni", "Ni", "Ni", "Ni", "Ni", "Ni", "Ni", "Ni", "Ni", "Ni", "Ni", "Ni", "Ni", "Ni", "Ni", "Ni", "Ni", "Ni", "Ni", "Ni", "Ni", "Ni", "Ni", "Ni", "Ni", "Ni", "Ni", "Ni", "Ni", "Ni", "Ni", "Ni", "Ni", "Ni", "Ni", "Ni", "Ni", "Ni", "Ni", "Ni", "Ni", "Ni", "Ni", "Ni", "Ni", "Ni", "Ni", "Ni", "Ni", "Ni", "Ni", "Ni", "Ni", "Ni", "Ni", "Ni", "Re", "Ni", "Ni", "Ni", "Ni", "Ni", "Ni", "Ni", "Ni", "Ni", "Ni", "Ni", "Ni", "Ni", "Ni", "Ni", "Ni", "Ni", "Ni", "Ni", "Ni", "Ni", "Ni", "Ni", "Ni", "Ni", "Ni", "Ni", "Ni", "Ni"], "cell": [[7.378801, 0.0, 0.0], [0.0, 7.378801, 0.0], [0.0, 0.0, 19.057389]], "positions": [[3.079332, 4.987331, 14.37643], [4.305475, 1.235264, 15.458909], [3.069455, 3.249085, 15.895493], [4.305475, 5.374224, 16.433642], [3.090855, 7.365301, 17.120554], [4.305475, 2.061106, 17.694523], [3.084441, 4.125701, 18.206206], [4.305475, 6.143902, 18.830476], [0.616074, 0.810678, 0.342832], [1.845438, 2.894805, 0.890245], [0.616074, 4.92556, 1.499456], [1.844602, 6.957243, 2.092398], [0.616074, 1.657826, 2.60187], [1.84494, 3.71245, 3.224106], [0.616074, 5.712135, 3.874443], [1.84541, 0.458509, 4.358895], [1.848075, 6.969471, 13.813665], [3.084624, 1.713979, 13.395592], [1.848157, 3.710584, 12.749116], [3.07761, 5.762257, 12.111972], [1.843226, 0.474493, 11.598912], [3.076011, 2.495639, 11.013545], [1.847813, 4.52211, 10.40934], [3.076042, 6.60958, 9.855727], [1.845677, 1.270951, 9.270128], [3.076366, 3.294985, 8.666769], [1.846097, 5.365852, 8.147623], [3.075327, 0.050466, 7.536323], [1.845578, 2.050052, 6.899805], [3.076141, 4.161117, 6.385577], [1.845732, 6.154444, 5.909444], [3.074833, 2.446692, 4.857547], [5.531617, 4.987331, 14.37643], [6.725747, 1.170112, 15.447139], [5.541494, 3.249085, 15.895493], [6.762114, 5.367269, 16.430577], [5.520094, 7.365301, 17.120554], [6.764438, 2.058805, 17.674553], [5.526509, 4.125701, 18.206206], [6.765947, 6.142928, 18.820066], [3.079018, 0.807276, 0.35662], [4.305475, 2.893773, 0.899307], [3.073821, 4.923823, 1.498089], [4.305475, 6.950962, 2.108694], [3.07542, 1.657514, 2.606806], [4.305475, 3.713598, 3.228348], [3.074582, 5.71239, 3.872992], [4.305475, 0.460596, 4.365851], [4.305475, 6.967647, 13.868669], [5.526325, 1.713979, 13.395592], [4.305475, 3.712447, 12.744482], [5.53334, 5.762257, 12.111972], [4.305475, 0.465885, 11.608332], [5.534938, 2.495639, 11.013545], [4.305475, 4.524165, 10.411745], [5.534908, 6.60958, 9.855727], [4.305475, 1.268331, 9.272065], [5.534584, 3.294985, 8.666769], [4.305475, 5.366907, 8.150695], [5.535622, 0.050466, 7.536323], [4.305475, 2.048459, 6.899928], [5.534808, 4.161117, 6.385577], [4.305475, 6.153522, 5.910924], [5.536116, 2.446692, 4.857547], [0.616074, 5.016793, 14.356855], [1.885203, 1.170112, 15.447139], [0.616074, 3.190392, 15.817713], [1.848836, 5.367269, 16.430577], [0.616074, 7.348158, 17.097817], [1.846511, 2.058805, 17.674553], [0.616074, 4.117176, 18.166805], [1.845003, 6.142928, 18.820066], [5.531932, 0.807276, 0.35662], [6.765511, 2.894805, 0.890245], [5.537128, 4.923823, 1.498089], [6.766348, 6.957243, 2.092398], [5.535529, 1.657514, 2.606806], [6.766009, 3.71245, 3.224106], [5.536367, 5.71239, 3.872992], [6.765539, 0.458509, 4.358895], [6.762875, 6.969471, 13.813665], [0.616074, 1.735187, 13.447026], [6.762792, 3.710584, 12.749116], [0.616074, 5.76098, 12.088691], [6.767724, 0.474493, 11.598912], [0.616074, 2.496101, 11.021297], [6.763136, 4.52211, 10.40934], [0.616074, 6.612507, 9.847805], [6.765272, 1.270951, 9.270128], [0.616074, 3.296134, 8.669134], [6.764852, 5.365852, 8.147623], [0.616074, 0.051371, 7.534666], [6.765371, 2.050052, 6.899805], [0.616074, 4.160113, 6.384738], [6.765217, 6.154444, 5.909444], [0.616074, 2.445202, 4.855531]]}, "relaxed_by_dft_angstrom": {"symbols": ["Ni", "Ni", "Ni", "Ni", "Ni", "Ni", "Ni", "Ni", "Ni", "Ni", "Ni", "Ni", "Ni", "Ni", "Ni", "Ni", "Ni", "Ni", "Ni", "Ni", "Ni", "Ni", "Ni", "Ni", "Ni", "Ni", "Ni", "Ni", "Ni", "Ni", "Ni", "Ni", "Ni", "Ni", "Ni", "Ni", "Ni", "Ni", "Ni", "Ni", "Ni", "Ni", "Ni", "Ni", "Ni", "Ni", "Ni", "Ni", "Ni", "Ni", "Ni", "Ni", "Ni", "Ni", "Ni", "Ni", "Ni", "Ni", "Ni", "Ni", "Ni", "Ni", "Ni", "Ni", "Ni", "Ni", "Re", "Ni", "Ni", "Ni", "Ni", "Ni", "Ni", "Ni", "Ni", "Ni", "Ni", "Ni", "Ni", "Ni", "Ni", "Ni", "Ni", "Ni", "Ni", "Ni", "Ni", "Ni", "Ni", "Ni", "Ni", "Ni", "Ni", "Ni", "Ni", "Ni"], "cell": [[7.378801, 0.0, 0.0], [0.0, 7.378801, 0.0], [0.0, 0.0, 19.057389]], "positions": [[3.074586, 4.978533, 14.388383], [4.305475, 1.24298, 15.45812], [3.084337, 3.25138, 15.92914], [4.305475, 5.373768, 16.439618], [3.090486, 7.369954, 17.116204], [4.305475, 2.055377, 17.701397], [3.08554, 4.128572, 18.216852], [4.305475, 6.149614, 18.828329], [0.616074, 0.815593, 0.332836], [1.842619, 2.895338, 0.884961], [0.616074, 4.929637, 1.499406], [1.842815, 6.960327, 2.089576], [0.616074, 1.657619, 2.59894], [1.845322, 3.71217, 3.221382], [0.616074, 5.710828, 3.870697], [1.844185, 0.459175, 4.35989], [1.853453, 6.976602, 13.811633], [3.089037, 1.707074, 13.387591], [1.839054, 3.706881, 12.767092], [3.078065, 5.757128, 12.119053], [1.844636, 0.46942, 11.593606], [3.074145, 2.495085, 11.018099], [1.848233, 4.519422, 10.414666], [3.076289, 6.606878, 9.857283], [1.845964, 1.269654, 9.268723], [3.076071, 3.293006, 8.668239], [1.846465, 5.363647, 8.14893], [3.0752, 0.048624, 7.537508], [1.846047, 2.049657, 6.898571], [3.075835, 4.160557, 6.38673], [1.846062, 6.152645, 5.90785], [3.075077, 2.447142, 4.857117], [5.536364, 4.978533, 14.388383], [6.712852, 1.167841, 15.440819], [5.526613, 3.25138, 15.92914], [6.757827, 5.370873, 16.437573], [5.520463, 7.369954, 17.116204], [6.769494, 2.063494, 17.665481], [5.52541, 4.128572, 18.216852], [6.767969, 6.144228, 18.814807], [3.07805, 0.80673, 0.355091], [4.305475, 2.893766, 0.90371], [3.073454, 4.927363, 1.500076], [4.305475, 6.956879, 2.103436], [3.073274, 1.658768, 2.605443], [4.305475, 3.714609, 3.229577], [3.075287, 5.715086, 3.871244], [4.305475, 0.461121, 4.363079], [4.305475, 6.958413, 13.880326], [5.521912, 1.707074, 13.387591], [4.305475, 3.710049, 12.747811], [5.532884, 5.757128, 12.119053], [4.305475, 0.460905, 11.610431], [5.536804, 2.495085, 11.018099], [4.305475, 4.522184, 10.414453], [5.53466, 6.606878, 9.857283], [4.305475, 1.26662, 9.275095], [5.534878, 3.293006, 8.668239], [4.305475, 5.365063, 8.151251], [5.535749, 0.048624, 7.537508], [4.305475, 2.047321, 6.901354], [5.535115, 4.160557, 6.38673], [4.305475, 6.15358, 5.91021], [5.535872, 2.447142, 4.857117], [0.616074, 5.060415, 14.355629], [1.898098, 1.167841, 15.440819], [0.616074, 3.190175, 15.730617], [1.853122, 5.370873, 16.437573], [0.616074, 7.345665, 17.086156], [1.841455, 2.063494, 17.665481], [0.616074, 4.118471, 18.162766], [1.842981, 6.144228, 18.814807], [5.532899, 0.80673, 0.355091], [6.768331, 2.895338, 0.884961], [5.537496, 4.927363, 1.500076], [6.768135, 6.960327, 2.089576], [5.537676, 1.658768, 2.605443], [6.765628, 3.71217, 3.221382], [5.535662, 5.715086, 3.871244], [6.766764, 0.459175, 4.35989], [6.757497, 6.976602, 13.811633], [0.616074, 1.718736, 13.442402], [6.771896, 3.706881, 12.767092], [0.616074, 5.765926, 12.085109], [6.766314, 0.46942, 11.593606], [0.616074, 2.491542, 11.023313], [6.762716, 4.519422, 10.414666], [0.616074, 6.60992, 9.846163], [6.764985, 1.269654, 9.268723], [0.616074, 3.294595, 8.67122], [6.764484, 5.363647, 8.14893], [0.616074, 0.049623, 7.534136], [6.764902, 2.049657, 6.898571], [0.616074, 4.159272, 6.387069], [6.764887, 6.152645, 5.90785], [0.616074, 2.446757, 4.853891]]}}, {"cell": "clean Σ5(100) twist boundary", "dft_version": "0.2.0", "k_mesh": [4, 4, 2], "energy_eV": -584519.1276178955, "stress_GPa": [[1.8382, 0.0, -0.0], [0.0, 1.8382, -0.0], [-0.0, -0.0, 0.2944]], "total_site_moment_bohr_magnetons": 81.76, "start_made_by": "relaxation in the learned potential PET-OMat", "start_angstrom": {"symbols": ["Ni", "Ni", "Ni", "Ni", "Ni", "Ni", "Ni", "Ni", "Ni", "Ni", "Ni", "Ni", "Ni", "Ni", "Ni", "Ni", "Ni", "Ni", "Ni", "Ni", "Ni", "Ni", "Ni", "Ni", "Ni", "Ni", "Ni", "Ni", "Ni", "Ni", "Ni", "Ni", "Ni", "Ni", "Ni", "Ni", "Ni", "Ni", "Ni", "Ni", "Ni", "Ni", "Ni", "Ni", "Ni", "Ni", "Ni", "Ni", "Ni", "Ni", "Ni", "Ni", "Ni", "Ni", "Ni", "Ni", "Ni", "Ni", "Ni", "Ni", "Ni", "Ni", "Ni", "Ni", "Ni", "Ni", "Ni", "Ni", "Ni", "Ni", "Ni", "Ni", "Ni", "Ni", "Ni", "Ni", "Ni", "Ni", "Ni", "Ni", "Ni", "Ni", "Ni", "Ni", "Ni", "Ni", "Ni", "Ni", "Ni", "Ni", "Ni", "Ni", "Ni", "Ni", "Ni", "Ni", "Ni", "Ni", "Ni", "Ni"], "cell": [[7.378801, -2.4596, 0.0], [2.4596, 7.378801, 0.0], [0.0, 0.0, 17.910358]], "positions": [[7.440753, 2.481685, 14.490384], [2.401467, 2.464454, 14.490384], [2.470125, 4.872627, 14.490384], [4.92111, 2.47307, 14.270208], [7.372094, 0.073512, 14.490384], [8.627154, 3.716359, 16.165516], [3.704799, 3.686226, 16.165516], [6.13742, 1.259913, 16.165516], [1.215066, 1.22978, 16.165516], [8.61051, 1.243269, 16.227133], [7.38071, -2.446131, 0.010575], [7.368825, 0.003515, 0.010575], [7.370756, 2.484954, 0.010575], [2.471463, 2.461185, 0.010575], [2.473394, 4.942624, 0.010575], [1.215066, 1.22978, 1.765991], [8.61051, 1.243269, 1.704374], [8.627154, 3.716359, 1.765991], [3.704799, 3.686226, 1.765991], [6.13742, 1.259913, 1.765991], [2.401467, 2.464454, 3.441123], [2.470125, 4.872627, 3.441123], [7.38071, -2.446131, 3.661299], [7.372094, 0.073512, 3.441123], [7.440753, 2.481685, 3.441123], [2.750388, 5.713415, 12.396301], [7.091832, -0.767276, 12.396301], [6.599965, 2.761948, 12.396301], [8.61051, 1.243269, 12.616478], [3.242254, 2.184191, 12.396301], [6.909568, 1.00253, 10.72117], [1.472448, 2.001927, 10.72117], [8.369771, 2.944212, 10.72117], [2.932652, 3.943609, 10.72117], [7.38071, -2.446131, 10.659552], [8.61051, 1.243269, 8.965753], [3.184296, 2.223574, 8.965753], [2.711005, 5.655456, 8.965753], [7.131214, -0.709317, 8.965753], [6.657924, 2.722565, 8.965753], [2.932652, 3.943609, 7.210337], [4.92111, 2.47307, 7.271954], [6.909568, 1.00253, 7.210337], [1.472448, 2.001927, 7.210337], [8.369771, 2.944212, 7.210337], [7.091832, -0.767276, 5.535205], [6.599965, 2.761948, 5.535205], [8.61051, 1.243269, 5.315029], [3.242254, 2.184191, 5.535205], [2.750388, 5.713415, 5.535205], [2.521552, 0.022085, 14.490384], [7.320667, 4.924054, 14.490384], [4.929725, -0.046574, 14.490384], [7.38071, -2.446131, 14.270208], [4.912494, 4.992713, 14.490384], [3.707953, 1.256759, 16.165516], [6.164399, -1.232974, 16.165516], [3.67782, 6.179113, 16.165516], [6.134266, 3.68938, 16.165516], [3.69131, -1.216331, 16.227133], [4.92111, 2.47307, 0.010575], [4.909225, 4.922716, 0.010575], [2.451556, 0.025354, 0.010575], [7.390664, 4.920785, 0.010575], [4.932995, 0.023423, 0.010575], [6.134266, 3.68938, 1.765991], [3.69131, -1.216331, 1.704374], [3.707953, 1.256759, 1.765991], [6.164399, -1.232974, 1.765991], [3.67782, 6.179113, 1.765991], [7.320667, 4.924054, 3.441123], [4.929725, -0.046574, 3.441123], [4.92111, 2.47307, 3.661299], [4.912494, 4.992713, 3.441123], [2.521552, 0.022085, 3.441123], [5.209988, 0.794214, 12.396301], [4.632232, 4.151925, 12.396301], [1.680764, 0.302347, 12.396301], [3.69131, -1.216331, 12.616478], [8.161455, 4.643792, 12.396301], [4.449968, 5.921731, 10.72117], [6.391649, 4.461528, 10.72117], [3.450571, 0.484611, 10.72117], [5.392252, -0.975592, 10.72117], [4.92111, 2.47307, 10.659552], [3.69131, -1.216331, 8.965753], [8.103496, 4.683174, 8.965753], [5.170605, 0.736255, 8.965753], [4.671614, 4.209884, 8.965753], [1.738723, 0.262965, 8.965753], [5.392252, -0.975592, 7.210337], [7.38071, -2.446131, 7.271954], [4.449968, 5.921731, 7.210337], [6.391649, 4.461528, 7.210337], [3.450571, 0.484611, 7.210337], [4.632232, 4.151925, 5.535205], [1.680764, 0.302347, 5.535205], [3.69131, -1.216331, 5.315029], [8.161455, 4.643792, 5.535205], [5.209988, 0.794214, 5.535205]]}, "relaxed_by_dft_angstrom": {"symbols": ["Ni", "Ni", "Ni", "Ni", "Ni", "Ni", "Ni", "Ni", "Ni", "Ni", "Ni", "Ni", "Ni", "Ni", "Ni", "Ni", "Ni", "Ni", "Ni", "Ni", "Ni", "Ni", "Ni", "Ni", "Ni", "Ni", "Ni", "Ni", "Ni", "Ni", "Ni", "Ni", "Ni", "Ni", "Ni", "Ni", "Ni", "Ni", "Ni", "Ni", "Ni", "Ni", "Ni", "Ni", "Ni", "Ni", "Ni", "Ni", "Ni", "Ni", "Ni", "Ni", "Ni", "Ni", "Ni", "Ni", "Ni", "Ni", "Ni", "Ni", "Ni", "Ni", "Ni", "Ni", "Ni", "Ni", "Ni", "Ni", "Ni", "Ni", "Ni", "Ni", "Ni", "Ni", "Ni", "Ni", "Ni", "Ni", "Ni", "Ni", "Ni", "Ni", "Ni", "Ni", "Ni", "Ni", "Ni", "Ni", "Ni", "Ni", "Ni", "Ni", "Ni", "Ni", "Ni", "Ni", "Ni", "Ni", "Ni", "Ni"], "cell": [[7.378801, -2.4596, 0.0], [2.4596, 7.378801, 0.0], [0.0, 0.0, 17.910358]], "positions": [[7.438631, 2.476388, 14.48722], [2.403589, 2.469751, 14.48722], [2.464828, 4.874749, 14.48722], [4.92111, 2.47307, 14.270593], [7.377391, 0.07139, 14.48722], [8.626785, 3.713868, 16.164908], [3.702307, 3.686595, 16.164908], [6.139912, 1.259544, 16.164908], [1.215434, 1.232271, 16.164908], [8.61051, 1.24327, 16.226609], [7.38071, -2.446131, 0.010574], [7.368129, 0.004478, 0.010574], [7.371718, 2.485651, 0.010574], [2.470501, 2.460488, 0.010574], [2.474091, 4.941661, 0.010574], [1.215434, 1.232271, 1.766598], [8.61051, 1.24327, 1.704898], [8.626785, 3.713868, 1.766598], [3.702307, 3.686595, 1.766598], [6.139912, 1.259544, 1.766598], [2.403589, 2.469751, 3.444287], [2.464828, 4.874749, 3.444287], [7.38071, -2.446131, 3.660914], [7.377391, 0.07139, 3.444287], [7.438631, 2.476388, 3.444287], [2.744877, 5.714895, 12.399466], [7.097343, -0.768756, 12.399466], [6.598485, 2.756437, 12.399466], [8.61051, 1.24327, 12.616093], [3.243735, 2.189702, 12.399466], [6.907353, 1.003731, 10.721777], [1.471248, 1.999712, 10.721777], [8.370971, 2.946427, 10.721777], [2.934866, 3.942408, 10.721777], [7.38071, -2.446131, 10.660077], [8.61051, 1.24327, 8.965753], [3.184647, 2.222439, 8.965753], [2.71214, 5.655807, 8.965753], [7.13008, -0.709668, 8.965753], [6.657572, 2.7237, 8.965753], [2.934866, 3.942408, 7.209729], [4.92111, 2.47307, 7.27143], [6.907353, 1.003731, 7.209729], [1.471248, 1.999712, 7.209729], [8.370971, 2.946427, 7.209729], [7.097343, -0.768756, 5.532041], [6.598485, 2.756437, 5.532041], [8.61051, 1.24327, 5.315414], [3.243735, 2.189702, 5.532041], [2.744877, 5.714895, 5.532041], [2.51943, 0.016788, 14.48722], [7.322789, 4.929351, 14.48722], [4.924429, -0.044452, 14.48722], [7.38071, -2.446131, 14.270593], [4.917791, 4.990591, 14.48722], [3.707585, 1.254267, 16.164908], [6.161908, -1.232606, 16.164908], [3.680312, 6.178745, 16.164908], [6.134635, 3.691872, 16.164908], [3.69131, -1.216331, 16.226609], [4.92111, 2.47307, 0.010574], [4.908528, 4.923678, 0.010574], [2.452518, 0.026051, 0.010574], [7.389702, 4.920088, 0.010574], [4.933691, 0.022461, 0.010574], [6.134635, 3.691872, 1.766598], [3.69131, -1.216331, 1.704898], [3.707585, 1.254267, 1.766598], [6.161908, -1.232606, 1.766598], [3.680312, 6.178745, 1.766598], [7.322789, 4.929351, 3.444287], [4.924429, -0.044452, 3.444287], [4.92111, 2.47307, 3.660914], [4.917791, 4.990591, 3.444287], [2.51943, 0.016788, 3.444287], [5.204477, 0.795695, 12.399466], [4.637742, 4.150444, 12.399466], [1.679284, 0.296837, 12.399466], [3.69131, -1.216331, 12.616093], [8.162935, 4.649302, 12.399466], [4.447753, 5.922931, 10.721777], [6.390448, 4.459313, 10.721777], [3.451771, 0.486826, 10.721777], [5.394467, -0.976792, 10.721777], [4.92111, 2.47307, 10.660077], [3.69131, -1.216331, 8.965753], [8.103848, 4.68204, 8.965753], [5.17174, 0.736607, 8.965753], [4.670479, 4.209532, 8.965753], [1.738372, 0.264099, 8.965753], [5.394467, -0.976792, 7.209729], [7.38071, -2.446131, 7.27143], [4.447753, 5.922931, 7.209729], [6.390448, 4.459313, 7.209729], [3.451771, 0.486826, 7.209729], [4.637742, 4.150444, 5.532041], [1.679284, 0.296837, 5.532041], [3.69131, -1.216331, 5.315414], [8.162935, 4.649302, 5.532041], [5.204477, 0.795695, 5.532041]]}}, {"cell": "Σ5(100) twist boundary with one Re", "site": "in place of one Ni, 0.1 Å from site 3, with like sites only 2.43 Å apart, 12 neighbours at 2.43–2.54 Å and the next at 3.44, +0.2 µB", "energy_from_the_grain_eV": -0.06, "dft_version": "0.2.0", "k_mesh": [4, 4, 2], "energy_eV": -589554.204470366, "stress_GPa": [[1.059, 0.0024, 0.143], [0.0024, 1.1204, 0.2047], [0.143, 0.2047, -0.4303]], "total_site_moment_bohr_magnetons": 78.7, "start_made_by": "relaxation in the learned potential PET-OMat", "start_angstrom": {"symbols": ["Ni", "Ni", "Ni", "Ni", "Ni", "Ni", "Ni", "Ni", "Ni", "Ni", "Ni", "Ni", "Ni", "Ni", "Ni", "Ni", "Ni", "Ni", "Ni", "Ni", "Ni", "Ni", "Ni", "Ni", "Ni", "Ni", "Ni", "Ni", "Ni", "Ni", "Ni", "Ni", "Ni", "Ni", "Ni", "Ni", "Ni", "Ni", "Ni", "Ni", "Ni", "Ni", "Ni", "Ni", "Ni", "Ni", "Ni", "Ni", "Ni", "Ni", "Ni", "Ni", "Ni", "Ni", "Ni", "Ni", "Ni", "Ni", "Ni", "Ni", "Ni", "Ni", "Ni", "Ni", "Ni", "Ni", "Ni", "Ni", "Ni", "Ni", "Ni", "Ni", "Ni", "Ni", "Ni", "Ni", "Ni", "Ni", "Ni", "Ni", "Ni", "Ni", "Re", "Ni", "Ni", "Ni", "Ni", "Ni", "Ni", "Ni", "Ni", "Ni", "Ni", "Ni", "Ni", "Ni", "Ni", "Ni", "Ni", "Ni"], "cell": [[7.378801, -2.4596, 0.0], [2.4596, 7.378801, 0.0], [0.0, 0.0, 17.910358]], "positions": [[7.406279, 2.43002, 14.511356], [2.35835, 2.419912, 14.49271], [2.43494, 4.843869, 14.49311], [4.903656, 2.473125, 14.291707], [7.339851, 0.03943, 14.503953], [8.595247, 3.6771, 16.17847], [3.669683, 3.654115, 16.170643], [6.107397, 1.228299, 16.179303], [1.180958, 1.197444, 16.184169], [8.583641, 1.204883, 16.23642], [7.348496, -2.478362, 0.020802], [7.337722, -0.027644, 0.019319], [7.344919, 2.454025, 0.018739], [2.444517, 2.429243, 0.017873], [2.443969, 4.907737, 0.019774], [1.189753, 1.204578, 1.768148], [8.587496, 1.209508, 1.709092], [8.599789, 3.686701, 1.77394], [3.673633, 3.656466, 1.775073], [6.110433, 1.230808, 1.766526], [2.376107, 2.43214, 3.461006], [2.438421, 4.853132, 3.44541], [7.366532, -2.454148, 3.659361], [7.350242, 0.049808, 3.440676], [7.411625, 2.438881, 3.430297], [2.774401, 5.736591, 12.426621], [7.135162, -0.740573, 12.39564], [6.636153, 2.828964, 12.418491], [8.602819, 1.270626, 12.625384], [3.271808, 2.294392, 12.422595], [6.935931, 1.059951, 10.725537], [1.488408, 2.03593, 10.718906], [8.402199, 2.986797, 10.728529], [2.948494, 3.985267, 10.721676], [7.420507, -2.429279, 10.663581], [8.636477, 1.284007, 8.96166], [3.215853, 2.258793, 8.963978], [2.739962, 5.686687, 8.95946], [7.162289, -0.675253, 8.960958], [6.691804, 2.76462, 8.961424], [2.957676, 3.985198, 7.197205], [4.954736, 2.504653, 7.265481], [6.944699, 1.041498, 7.196084], [1.500787, 2.033652, 7.212032], [8.400372, 2.981723, 7.19725], [7.128841, -0.741306, 5.542059], [6.626143, 2.794343, 5.517251], [8.627385, 1.263773, 5.310033], [3.271489, 2.231931, 5.538332], [2.77832, 5.748084, 5.508977], [2.477669, -0.030854, 14.524053], [7.293696, 4.881579, 14.483906], [4.888911, -0.073021, 14.503716], [7.345004, -2.46787, 14.302965], [4.887733, 4.966956, 14.503989], [3.676599, 1.224657, 16.172001], [6.126424, -1.266536, 16.174739], [3.64625, 6.14266, 16.182949], [6.105706, 3.662132, 16.177699], [3.665609, -1.25361, 16.23851], [4.890232, 2.442477, 0.017706], [4.878807, 4.891121, 0.019108], [2.426755, -0.004918, 0.018071], [7.362452, 4.888787, 0.020476], [4.903675, -0.008654, 0.018088], [6.107057, 3.663976, 1.768508], [3.66824, -1.247989, 1.709785], [3.680887, 1.22661, 1.774206], [6.133188, -1.261221, 1.776146], [3.652329, 6.150095, 1.766148], [7.292377, 4.891996, 3.45831], [4.898583, -0.06663, 3.450549], [4.905821, 2.462494, 3.660225], [4.889058, 4.968689, 3.441166], [2.492563, -0.020129, 3.434082], [5.268276, 0.843297, 12.449], [4.684456, 4.198415, 12.39125], [1.693728, 0.345874, 12.436302], [3.709701, -1.191204, 12.616976], [8.205167, 4.694946, 12.403921], [4.477943, 5.947131, 10.726164], [6.441163, 4.501367, 10.714581], [3.489047, 0.531092, 10.76817], [5.444824, -0.935634, 10.725121], [4.957537, 2.529268, 10.665326], [3.725998, -1.18126, 8.959707], [8.144794, 4.715289, 8.960873], [5.208262, 0.777729, 8.96089], [4.698835, 4.243919, 8.957395], [1.767685, 0.294515, 8.960886], [5.424705, -0.942589, 7.207376], [7.404638, -2.418971, 7.258243], [4.473922, 5.955516, 7.203702], [6.423169, 4.486169, 7.202745], [3.481826, 0.518387, 7.192161], [4.669586, 4.177004, 5.54258], [1.7072, 0.341392, 5.524166], [3.701249, -1.197752, 5.317175], [8.18685, 4.692072, 5.529814], [5.236162, 0.820908, 5.519076]]}, "relaxed_by_dft_angstrom": {"symbols": ["Ni", "Ni", "Ni", "Ni", "Ni", "Ni", "Ni", "Ni", "Ni", "Ni", "Ni", "Ni", "Ni", "Ni", "Ni", "Ni", "Ni", "Ni", "Ni", "Ni", "Ni", "Ni", "Ni", "Ni", "Ni", "Ni", "Ni", "Ni", "Ni", "Ni", "Ni", "Ni", "Ni", "Ni", "Ni", "Ni", "Ni", "Ni", "Ni", "Ni", "Ni", "Ni", "Ni", "Ni", "Ni", "Ni", "Ni", "Ni", "Ni", "Ni", "Ni", "Ni", "Ni", "Ni", "Ni", "Ni", "Ni", "Ni", "Ni", "Ni", "Ni", "Ni", "Ni", "Ni", "Ni", "Ni", "Ni", "Ni", "Ni", "Ni", "Ni", "Ni", "Ni", "Ni", "Ni", "Ni", "Ni", "Ni", "Ni", "Ni", "Ni", "Ni", "Re", "Ni", "Ni", "Ni", "Ni", "Ni", "Ni", "Ni", "Ni", "Ni", "Ni", "Ni", "Ni", "Ni", "Ni", "Ni", "Ni", "Ni"], "cell": [[7.378801, -2.4596, 0.0], [2.4596, 7.378801, 0.0], [0.0, 0.0, 17.910358]], "positions": [[7.405135, 2.423592, 14.5126], [2.350214, 2.40744, 14.486526], [2.432738, 4.836948, 14.492181], [4.902503, 2.464924, 14.290056], [7.333904, 0.03602, 14.506406], [8.593741, 3.673699, 16.178191], [3.666031, 3.648216, 16.167315], [6.105842, 1.225225, 16.182065], [1.176283, 1.191222, 16.185532], [8.58257, 1.198278, 16.235692], [7.344685, -2.483259, 0.02237], [7.334906, -0.032143, 0.020461], [7.342585, 2.451573, 0.018549], [2.441869, 2.425552, 0.017532], [2.440516, 4.903205, 0.019718], [1.185572, 1.199221, 1.768837], [8.584454, 1.203286, 1.709238], [8.596263, 3.681785, 1.775133], [3.669439, 3.652118, 1.776752], [6.107018, 1.227389, 1.765171], [2.369607, 2.424349, 3.464628], [2.434785, 4.849066, 3.448705], [7.363764, -2.458675, 3.658866], [7.344087, 0.043349, 3.438782], [7.409401, 2.429947, 3.430478], [2.779721, 5.745488, 12.430879], [7.137679, -0.731752, 12.390862], [6.639955, 2.832833, 12.420479], [8.611878, 1.272358, 12.621454], [3.281087, 2.304396, 12.423536], [6.940055, 1.066482, 10.729443], [1.487495, 2.045504, 10.715132], [8.40315, 2.993214, 10.728474], [2.949818, 3.991859, 10.721268], [7.425879, -2.42489, 10.664483], [8.641672, 1.289923, 8.961532], [3.216236, 2.267018, 8.957785], [2.740613, 5.694954, 8.95786], [7.165373, -0.669319, 8.960805], [6.694702, 2.766763, 8.960731], [2.960067, 3.992539, 7.19362], [4.958436, 2.509347, 7.26859], [6.949633, 1.046837, 7.189674], [1.504258, 2.038853, 7.214902], [8.401582, 2.986699, 7.200106], [7.132775, -0.736864, 5.544844], [6.628811, 2.804787, 5.516256], [8.629193, 1.265681, 5.313093], [3.277939, 2.238959, 5.537781], [2.783518, 5.751499, 5.508332], [2.474838, -0.039553, 14.530163], [7.294336, 4.874643, 14.483911], [4.888182, -0.07457, 14.507401], [7.345761, -2.4705, 14.307241], [4.883, 4.957022, 14.508118], [3.672016, 1.218397, 16.172137], [6.123995, -1.270427, 16.174764], [3.644484, 6.138131, 16.185372], [6.103417, 3.65702, 16.176042], [3.662842, -1.261865, 16.23946], [4.886041, 2.437418, 0.016621], [4.875534, 4.884263, 0.020165], [2.424045, -0.008707, 0.018659], [7.360502, 4.885012, 0.021425], [4.900929, -0.013482, 0.017806], [6.104554, 3.659117, 1.769411], [3.665364, -1.254483, 1.70927], [3.676573, 1.222011, 1.773156], [6.128935, -1.26591, 1.777754], [3.64847, 6.145864, 1.764742], [7.287664, 4.883708, 3.46383], [4.892646, -0.071007, 3.450651], [4.90336, 2.45844, 3.658242], [4.8846, 4.963636, 3.438578], [2.487689, -0.027571, 3.4321], [5.271318, 0.844549, 12.455333], [4.690691, 4.207049, 12.385549], [1.696174, 0.364573, 12.44578], [3.709705, -1.186119, 12.628187], [8.209006, 4.704384, 12.40336], [4.470169, 5.948271, 10.724301], [6.441255, 4.509055, 10.717802], [3.494985, 0.53415, 10.769021], [5.455391, -0.937234, 10.719591], [4.966225, 2.534759, 10.661547], [3.728653, -1.179771, 8.954996], [8.14308, 4.720095, 8.960752], [5.214383, 0.782349, 8.954238], [4.700153, 4.248402, 8.960073], [1.76689, 0.297515, 8.951746], [5.427968, -0.937797, 7.210991], [7.407591, -2.414484, 7.254941], [4.476563, 5.959599, 7.205841], [6.423983, 4.489734, 7.19908], [3.484654, 0.521897, 7.182998], [4.671288, 4.182157, 5.544308], [1.710747, 0.349963, 5.522157], [3.703151, -1.195372, 5.316384], [8.193449, 4.698783, 5.532945], [5.242032, 0.823205, 5.515077]]}}, {"cell": "Σ5(100) twist boundary with one Re", "site": "in place of one Ni, 0.0 Å from site 2, 12 neighbours at 2.54–2.56 Å and the next at 3.42, +0.4 µB", "energy_from_the_grain_eV": -0.056, "dft_version": "0.2.0", "k_mesh": [4, 4, 2], "energy_eV": -589554.2010139851, "stress_GPa": [[1.3713, -0.0, -0.0], [-0.0, 1.3713, 0.0], [-0.0, 0.0, -0.4296]], "total_site_moment_bohr_magnetons": 79.5, "start_made_by": "relaxation in the learned potential PET-OMat", "start_angstrom": {"symbols": ["Ni", "Ni", "Ni", "Re", "Ni", "Ni", "Ni", "Ni", "Ni", "Ni", "Ni", "Ni", "Ni", "Ni", "Ni", "Ni", "Ni", "Ni", "Ni", "Ni", "Ni", "Ni", "Ni", "Ni", "Ni", "Ni", "Ni", "Ni", "Ni", "Ni", "Ni", "Ni", "Ni", "Ni", "Ni", "Ni", "Ni", "Ni", "Ni", "Ni", "Ni", "Ni", "Ni", "Ni", "Ni", "Ni", "Ni", "Ni", "Ni", "Ni", "Ni", "Ni", "Ni", "Ni", "Ni", "Ni", "Ni", "Ni", "Ni", "Ni", "Ni", "Ni", "Ni", "Ni", "Ni", "Ni", "Ni", "Ni", "Ni", "Ni", "Ni", "Ni", "Ni", "Ni", "Ni", "Ni", "Ni", "Ni", "Ni", "Ni", "Ni", "Ni", "Ni", "Ni", "Ni", "Ni", "Ni", "Ni", "Ni", "Ni", "Ni", "Ni", "Ni", "Ni", "Ni", "Ni", "Ni", "Ni", "Ni", "Ni"], "cell": [[7.378801, -2.4596, 0.0], [2.4596, 7.378801, 0.0], [0.0, 0.0, 17.910358]], "positions": [[7.439681, 2.46141, 14.502597], [2.403973, 2.491666, 14.502597], [2.483493, 4.887285, 14.485021], [4.921827, 2.476538, 14.29255], [7.36016, 0.065791, 14.485021], [8.634388, 3.714353, 16.173955], [3.704453, 3.695407, 16.184317], [6.139201, 1.257669, 16.184317], [1.209264, 1.238723, 16.173955], [8.611227, 1.246738, 16.239328], [7.381427, -2.442662, 0.023061], [7.373195, 0.000988, 0.0285], [7.376059, 2.488495, 0.025288], [2.467595, 2.464581, 0.025288], [2.47046, 4.952088, 0.0285], [1.219626, 1.231011, 1.781837], [8.611227, 1.246738, 1.715341], [8.624026, 3.722065, 1.781837], [3.701629, 3.690134, 1.77582], [6.142024, 1.262942, 1.77582], [2.405621, 2.472686, 3.452098], [2.46417, 4.877114, 3.452326], [7.381427, -2.442662, 3.671369], [7.379483, 0.075962, 3.452326], [7.438032, 2.480391, 3.452098], [2.748334, 5.719756, 12.392091], [7.09532, -0.76668, 12.392091], [6.597266, 2.766338, 12.397645], [8.611227, 1.246738, 12.61452], [3.246388, 2.186739, 12.397645], [6.908606, 1.00753, 10.715576], [1.462577, 2.003191, 10.711589], [8.381077, 2.949885, 10.711589], [2.935046, 3.945546, 10.715576], [7.381427, -2.442662, 10.65272], [8.611227, 1.246738, 8.964329], [3.184767, 2.226849, 8.965016], [2.718515, 5.659876, 8.959148], [7.125139, -0.706799, 8.959148], [6.658886, 2.726227, 8.965016], [2.935977, 3.945287, 7.210526], [4.921827, 2.476538, 7.273795], [6.907676, 1.007789, 7.210526], [1.471659, 2.004435, 7.210319], [8.371994, 2.948642, 7.210319], [7.09655, -0.76514, 5.535998], [6.598326, 2.759544, 5.536447], [8.611227, 1.246738, 5.320251], [3.245328, 2.193532, 5.536447], [2.747104, 5.718216, 5.535998], [2.51108, 0.038204, 14.485021], [7.332574, 4.914872, 14.485021], [4.9067, -0.041316, 14.502597], [7.381427, -2.442662, 14.272255], [4.936955, 4.994392, 14.502597], [3.702959, 1.259164, 16.184317], [6.159641, -1.236024, 16.173955], [3.684013, 6.189101, 16.173955], [6.140696, 3.693912, 16.184317], [3.692027, -1.212862, 16.239328], [4.921827, 2.476538, 0.035348], [4.90987, 4.93077, 0.025288], [2.446276, 0.025171, 0.0285], [7.397378, 4.927905, 0.0285], [4.933783, 0.022306, 0.025288], [6.135423, 3.696736, 1.77582], [3.692027, -1.212862, 1.715341], [3.708232, 1.256341, 1.77582], [6.167353, -1.225662, 1.781837], [3.676301, 6.178739, 1.781837], [7.322403, 4.934195, 3.452326], [4.92568, -0.039667, 3.452098], [4.921827, 2.476538, 3.667256], [4.917974, 4.992744, 3.452098], [2.521251, 0.018881, 3.452326], [5.211626, 0.8011, 12.397645], [4.632028, 4.151977, 12.397645], [1.678608, 0.303046, 12.392091], [3.692027, -1.212862, 12.61452], [8.165045, 4.65003, 12.392091], [4.448481, 5.935788, 10.711589], [6.390835, 4.463318, 10.715576], [3.452818, 0.489759, 10.715576], [5.395174, -0.982712, 10.711589], [4.921827, 2.476538, 10.647329], [3.692027, -1.212862, 8.964329], [8.105165, 4.679851, 8.959148], [5.171516, 0.739479, 8.965016], [4.672138, 4.213597, 8.965016], [1.738489, 0.273225, 8.959148], [5.39393, -0.973629, 7.210319], [7.381427, -2.442662, 7.270077], [4.449724, 5.926706, 7.210319], [6.390576, 4.462387, 7.210526], [3.453077, 0.490689, 7.210526], [4.638821, 4.153037, 5.536447], [1.680148, 0.301816, 5.535998], [3.692027, -1.212862, 5.320251], [8.163505, 4.65126, 5.535998], [5.204833, 0.80004, 5.536447]]}, "relaxed_by_dft_angstrom": {"symbols": ["Ni", "Ni", "Ni", "Re", "Ni", "Ni", "Ni", "Ni", "Ni", "Ni", "Ni", "Ni", "Ni", "Ni", "Ni", "Ni", "Ni", "Ni", "Ni", "Ni", "Ni", "Ni", "Ni", "Ni", "Ni", "Ni", "Ni", "Ni", "Ni", "Ni", "Ni", "Ni", "Ni", "Ni", "Ni", "Ni", "Ni", "Ni", "Ni", "Ni", "Ni", "Ni", "Ni", "Ni", "Ni", "Ni", "Ni", "Ni", "Ni", "Ni", "Ni", "Ni", "Ni", "Ni", "Ni", "Ni", "Ni", "Ni", "Ni", "Ni", "Ni", "Ni", "Ni", "Ni", "Ni", "Ni", "Ni", "Ni", "Ni", "Ni", "Ni", "Ni", "Ni", "Ni", "Ni", "Ni", "Ni", "Ni", "Ni", "Ni", "Ni", "Ni", "Ni", "Ni", "Ni", "Ni", "Ni", "Ni", "Ni", "Ni", "Ni", "Ni", "Ni", "Ni", "Ni", "Ni", "Ni", "Ni", "Ni", "Ni"], "cell": [[7.378801, -2.4596, 0.0], [2.4596, 7.378801, 0.0], [0.0, 0.0, 17.910358]], "positions": [[7.450659, 2.469655, 14.49928], [2.392995, 2.483421, 14.49928], [2.493057, 4.880225, 14.487747], [4.921827, 2.476538, 14.299147], [7.350597, 0.072852, 14.487747], [8.634908, 3.716253, 16.176496], [3.69869, 3.69863, 16.188892], [6.144963, 1.254447, 16.188892], [1.208745, 1.236823, 16.176496], [8.611227, 1.246738, 16.239964], [7.381427, -2.442662, 0.024588], [7.375814, 2.2e-05, 0.0325], [7.375236, 2.489412, 0.024903], [2.468417, 2.463665, 0.024903], [2.46784, 4.953054, 0.0325], [1.21958, 1.231663, 1.780746], [8.611227, 1.246738, 1.71409], [8.624073, 3.721414, 1.780746], [3.701435, 3.689632, 1.776929], [6.142219, 1.263444, 1.776929], [2.403768, 2.472837, 3.452632], [2.464863, 4.876925, 3.452289], [7.381427, -2.442662, 3.670285], [7.378791, 0.076151, 3.452289], [7.439886, 2.48024, 3.452632], [2.741271, 5.715948, 12.394377], [7.102382, -0.762871, 12.394377], [6.600076, 2.758677, 12.386107], [8.611227, 1.246738, 12.61599], [3.243578, 2.1944, 12.386107], [6.91061, 1.004323, 10.713184], [1.45985, 2.000716, 10.710892], [8.383804, 2.95236, 10.710892], [2.933044, 3.948753, 10.713184], [7.381427, -2.442662, 10.656276], [8.611227, 1.246738, 8.964245], [3.183097, 2.226372, 8.965074], [2.71624, 5.659442, 8.959241], [7.127413, -0.706365, 8.959241], [6.660557, 2.726704, 8.965074], [2.935135, 3.945485, 7.210231], [4.921827, 2.476538, 7.274823], [6.908519, 1.007591, 7.210231], [1.471852, 2.004006, 7.20964], [8.371802, 2.949071, 7.20964], [7.096507, -0.764795, 5.535534], [6.597727, 2.760358, 5.5361], [8.611227, 1.246738, 5.320672], [3.245926, 2.192718, 5.5361], [2.747147, 5.717871, 5.535534], [2.51814, 0.047768, 14.487747], [7.325513, 4.905308, 14.487747], [4.914943, -0.052294, 14.49928], [7.381427, -2.442662, 14.273319], [4.92871, 5.00537, 14.49928], [3.699735, 1.253402, 16.188892], [6.161542, -1.236543, 16.176496], [3.682112, 6.18962, 16.176496], [6.143918, 3.699675, 16.188892], [3.692027, -1.212862, 16.239964], [4.921827, 2.476538, 0.03572], [4.908953, 4.929948, 0.024903], [2.445311, 0.022551, 0.0325], [7.398343, 4.930525, 0.0325], [4.9347, 0.023129, 0.024903], [6.134921, 3.69693, 1.776929], [3.692027, -1.212862, 1.71409], [3.708733, 1.256146, 1.776929], [6.166702, -1.225708, 1.780746], [3.676951, 6.178785, 1.780746], [7.322214, 4.933502, 3.452289], [4.925528, -0.041521, 3.452632], [4.921827, 2.476538, 3.668018], [4.918125, 4.994597, 3.452632], [2.52144, 0.019574, 3.452289], [5.203965, 0.798289, 12.386107], [4.639688, 4.154787, 12.386107], [1.682417, 0.295983, 12.394377], [3.692027, -1.212862, 12.61599], [8.161236, 4.657094, 12.394377], [4.446005, 5.938515, 10.710892], [6.394042, 4.465321, 10.713184], [3.449612, 0.487755, 10.713184], [5.397649, -0.985439, 10.710892], [4.921827, 2.476538, 10.643568], [3.692027, -1.212862, 8.964245], [8.10473, 4.682125, 8.959241], [5.171993, 0.737808, 8.965074], [4.671661, 4.215268, 8.965074], [1.738923, 0.270952, 8.959241], [5.394359, -0.973437, 7.20964], [7.381427, -2.442662, 7.270897], [4.449294, 5.926513, 7.20964], [6.390774, 4.46323, 7.210231], [3.45288, 0.489846, 7.210231], [4.638007, 4.152439, 5.5361], [1.680494, 0.301858, 5.535534], [3.692027, -1.212862, 5.320672], [8.16316, 4.651218, 5.535534], [5.205647, 0.800638, 5.5361]]}}, {"cell": "Σ5(100) twist boundary with one Re", "site": "in place of one Ni, 0.1 Å from site 1, with like sites only 2.27 Å apart, 10 neighbours at 2.30–2.55 Å and the next at 2.96, +0.2 µB", "energy_from_the_grain_eV": 0.124, "dft_version": "0.2.0", "k_mesh": [4, 4, 2], "energy_eV": -589554.0205553374, "stress_GPa": [[1.276, 0.0613, -0.2522], [0.0613, 1.2326, -0.0752], [-0.2522, -0.0752, -0.4489]], "total_site_moment_bohr_magnetons": 78.52, "start_made_by": "relaxation in the learned potential PET-OMat", "start_angstrom": {"symbols": ["Ni", "Ni", "Ni", "Ni", "Ni", "Ni", "Ni", "Ni", "Ni", "Ni", "Ni", "Ni", "Ni", "Ni", "Ni", "Ni", "Ni", "Ni", "Ni", "Ni", "Ni", "Ni", "Ni", "Ni", "Ni", "Ni", "Re", "Ni", "Ni", "Ni", "Ni", "Ni", "Ni", "Ni", "Ni", "Ni", "Ni", "Ni", "Ni", "Ni", "Ni", "Ni", "Ni", "Ni", "Ni", "Ni", "Ni", "Ni", "Ni", "Ni", "Ni", "Ni", "Ni", "Ni", "Ni", "Ni", "Ni", "Ni", "Ni", "Ni", "Ni", "Ni", "Ni", "Ni", "Ni", "Ni", "Ni", "Ni", "Ni", "Ni", "Ni", "Ni", "Ni", "Ni", "Ni", "Ni", "Ni", "Ni", "Ni", "Ni", "Ni", "Ni", "Ni", "Ni", "Ni", "Ni", "Ni", "Ni", "Ni", "Ni", "Ni", "Ni", "Ni", "Ni", "Ni", "Ni", "Ni", "Ni", "Ni", "Ni"], "cell": [[7.378801, -2.4596, 0.0], [2.4596, 7.378801, 0.0], [0.0, 0.0, 17.910358]], "positions": [[7.455632, 2.499856, 14.492138], [2.434042, 2.482436, 14.516376], [2.488839, 4.883459, 14.490271], [4.923673, 2.471754, 14.278833], [7.41924, 0.076069, 14.556434], [8.656307, 3.723869, 16.177898], [3.731309, 3.698639, 16.178651], [6.160046, 1.282868, 16.185825], [1.258776, 1.232419, 16.193974], [8.650143, 1.27202, 16.251345], [7.412463, -2.438037, 0.022923], [7.397509, 0.019472, 0.018974], [7.397469, 2.499313, 0.022584], [2.499018, 2.472231, 0.023211], [2.508449, 4.958925, 0.027846], [1.242055, 1.242321, 1.772694], [8.635951, 1.25771, 1.711011], [8.653177, 3.724182, 1.775991], [3.72994, 3.697521, 1.773617], [6.166437, 1.270371, 1.776814], [2.426104, 2.485241, 3.439921], [2.492912, 4.881673, 3.451049], [7.393495, -2.439374, 3.663466], [7.405903, 0.078414, 3.44532], [7.462643, 2.490654, 3.456788], [2.742154, 5.710497, 12.395207], [7.057494, -0.763048, 12.442951], [6.554715, 2.736097, 12.409491], [8.570791, 1.24698, 12.62652], [3.200167, 2.210619, 12.403334], [6.87023, 1.008633, 10.711177], [1.429265, 2.004556, 10.733287], [8.344758, 2.936992, 10.709969], [2.911792, 3.943559, 10.715059], [7.359136, -2.453587, 10.655246], [8.583893, 1.238258, 8.958793], [3.160235, 2.221981, 8.951607], [2.690168, 5.643278, 8.953354], [7.101038, -0.712058, 8.952706], [6.627732, 2.729858, 8.94967], [2.910041, 3.932889, 7.202357], [4.901149, 2.47478, 7.261963], [6.883822, 1.000386, 7.207406], [1.444283, 1.994783, 7.204816], [8.346176, 2.941975, 7.210353], [7.066782, -0.768314, 5.523633], [6.577539, 2.751211, 5.530797], [8.59842, 1.241104, 5.316009], [3.220772, 2.181897, 5.533309], [2.715142, 5.715869, 5.539951], [2.568985, 0.026078, 14.487086], [7.349807, 4.946474, 14.510868], [4.978426, -0.043142, 14.489156], [7.406388, -2.439106, 14.293625], [4.944541, 4.99327, 14.493331], [3.737856, 1.262102, 16.1778], [6.187601, -1.224771, 16.200517], [3.714978, 6.182922, 16.17456], [6.160108, 3.704622, 16.176153], [3.72042, -1.202315, 16.23492], [4.946758, 2.486942, 0.025148], [4.940634, 4.935013, 0.023759], [2.483591, 0.032422, 0.024277], [7.415965, 4.929716, 0.022396], [4.960153, 0.035897, 0.02238], [6.160678, 3.701075, 1.776283], [3.718288, -1.20279, 1.71472], [3.733971, 1.263733, 1.776272], [6.189612, -1.221613, 1.769434], [3.708523, 6.190627, 1.780077], [7.34759, 4.943133, 3.440312], [4.955171, -0.039701, 3.451781], [4.933086, 2.476893, 3.664464], [4.946802, 4.99931, 3.446518], [2.545119, 0.03336, 3.458144], [5.138881, 0.803095, 12.380344], [4.614836, 4.147687, 12.407111], [1.678005, 0.288656, 12.409335], [3.694411, -1.241538, 12.62561], [8.153062, 4.608088, 12.413157], [4.435561, 5.913207, 10.715759], [6.365896, 4.44068, 10.720685], [3.414209, 0.491041, 10.705685], [5.357653, -0.987834, 10.721317], [4.884872, 2.476067, 10.650636], [3.65545, -1.224129, 8.952901], [8.075727, 4.676394, 8.958939], [5.139776, 0.736394, 8.955998], [4.645955, 4.205558, 8.956345], [1.709867, 0.260777, 8.958976], [5.369481, -0.979033, 7.20954], [7.353639, -2.446359, 7.270502], [4.417425, 5.918712, 7.19994], [6.364261, 4.463105, 7.197319], [3.423963, 0.482117, 7.210203], [4.607292, 4.149799, 5.519737], [1.654746, 0.292504, 5.529989], [3.680727, -1.216749, 5.317096], [8.142341, 4.643764, 5.533194], [5.176396, 0.796468, 5.540517]]}, "relaxed_by_dft_angstrom": {"symbols": ["Ni", "Ni", "Ni", "Ni", "Ni", "Ni", "Ni", "Ni", "Ni", "Ni", "Ni", "Ni", "Ni", "Ni", "Ni", "Ni", "Ni", "Ni", "Ni", "Ni", "Ni", "Ni", "Ni", "Ni", "Ni", "Ni", "Re", "Ni", "Ni", "Ni", "Ni", "Ni", "Ni", "Ni", "Ni", "Ni", "Ni", "Ni", "Ni", "Ni", "Ni", "Ni", "Ni", "Ni", "Ni", "Ni", "Ni", "Ni", "Ni", "Ni", "Ni", "Ni", "Ni", "Ni", "Ni", "Ni", "Ni", "Ni", "Ni", "Ni", "Ni", "Ni", "Ni", "Ni", "Ni", "Ni", "Ni", "Ni", "Ni", "Ni", "Ni", "Ni", "Ni", "Ni", "Ni", "Ni", "Ni", "Ni", "Ni", "Ni", "Ni", "Ni", "Ni", "Ni", "Ni", "Ni", "Ni", "Ni", "Ni", "Ni", "Ni", "Ni", "Ni", "Ni", "Ni", "Ni", "Ni", "Ni", "Ni", "Ni"], "cell": [[7.378801, -2.4596, 0.0], [2.4596, 7.378801, 0.0], [0.0, 0.0, 17.910358]], "positions": [[7.464559, 2.500694, 14.487832], [2.435811, 2.487817, 14.518895], [2.497514, 4.889577, 14.490378], [4.92815, 2.478912, 14.276077], [7.428245, 0.069654, 14.572115], [8.661765, 3.721753, 16.181097], [3.739096, 3.700033, 16.17766], [6.163428, 1.28878, 16.186545], [1.26624, 1.232113, 16.198568], [8.657658, 1.275612, 16.253825], [7.416652, -2.438557, 0.023955], [7.402041, 0.022015, 0.018717], [7.399224, 2.499864, 0.021526], [2.504776, 2.472412, 0.022599], [2.512917, 4.959907, 0.027448], [1.245632, 1.242636, 1.77174], [8.640829, 1.259944, 1.710258], [8.655619, 3.724419, 1.776322], [3.735041, 3.697727, 1.771609], [6.170132, 1.271546, 1.776621], [2.430177, 2.487681, 3.437788], [2.498464, 4.881729, 3.451492], [7.396511, -2.439749, 3.662877], [7.411504, 0.078457, 3.444026], [7.465024, 2.492404, 3.458303], [2.739521, 5.70915, 12.392367], [7.031142, -0.759774, 12.460588], [6.548609, 2.731068, 12.410205], [8.577978, 1.254814, 12.626676], [3.190892, 2.210191, 12.404295], [6.866624, 1.008793, 10.710673], [1.428205, 2.005473, 10.741259], [8.339857, 2.93037, 10.699943], [2.909386, 3.940958, 10.712079], [7.350734, -2.45693, 10.661134], [8.578736, 1.232204, 8.961028], [3.157036, 2.220721, 8.947572], [2.685733, 5.640763, 8.950528], [7.098806, -0.714541, 8.954708], [6.624132, 2.728481, 8.945914], [2.904028, 3.932379, 7.203937], [4.896093, 2.472694, 7.264292], [6.880744, 0.998223, 7.207044], [1.440331, 1.993128, 7.204371], [8.342772, 2.940718, 7.214205], [7.060692, -0.769198, 5.519828], [6.574011, 2.749867, 5.532276], [8.595673, 1.240688, 5.316429], [3.215505, 2.180231, 5.534177], [2.710439, 5.71591, 5.54202], [2.578554, 0.03398, 14.484108], [7.362061, 4.952142, 14.509313], [4.996256, -0.039143, 14.481347], [7.412315, -2.446033, 14.305286], [4.952992, 4.998604, 14.492106], [3.742529, 1.263504, 16.174541], [6.19337, -1.221845, 16.205316], [3.721877, 6.182473, 16.175634], [6.168553, 3.709066, 16.171803], [3.726719, -1.196889, 16.232566], [4.950755, 2.489276, 0.022922], [4.945996, 4.937174, 0.023345], [2.488147, 0.031032, 0.025518], [7.418756, 4.930432, 0.021192], [4.962954, 0.037793, 0.022537], [6.164819, 3.70212, 1.776371], [3.721716, -1.200108, 1.716264], [3.737939, 1.265188, 1.777564], [6.193134, -1.22122, 1.767993], [3.71111, 6.190505, 1.781848], [7.35069, 4.945374, 3.440124], [4.962204, -0.039621, 3.452579], [4.935993, 2.477981, 3.664507], [4.95216, 5.000276, 3.447235], [2.550313, 0.036218, 3.461584], [5.116424, 0.813154, 12.368449], [4.610523, 4.149453, 12.407199], [1.67679, 0.276233, 12.404819], [3.698434, -1.242632, 12.624626], [8.140301, 4.580026, 12.400604], [4.429102, 5.910297, 10.709671], [6.360091, 4.43909, 10.715989], [3.401349, 0.492351, 10.700554], [5.342353, -0.987061, 10.721484], [4.88102, 2.474285, 10.646419], [3.646158, -1.223516, 8.947501], [8.071901, 4.678338, 8.9626], [5.135232, 0.732911, 8.959152], [4.642963, 4.204312, 8.956709], [1.70173, 0.260647, 8.961377], [5.36531, -0.979394, 7.210665], [7.347645, -2.445551, 7.27111], [4.412603, 5.918036, 7.200661], [6.362086, 4.459891, 7.199311], [3.420504, 0.480947, 7.212226], [4.60171, 4.149217, 5.519246], [1.65057, 0.289494, 5.531216], [3.678371, -1.218061, 5.319317], [8.137752, 4.640695, 5.534972], [5.17119, 0.79662, 5.542436]]}}], "run_times": ["r²SCAN equation of state in the DFT code (1 atoms): 30 s on 16 vCPUs (AMD EPYC).", "vibrations with the learned potential PET-OMat (108 atoms): 71 s on 16 vCPUs (AMD EPYC).", "search for sites, and vibrations, with the learned potential PET-OMat, 4 runs (88 to 108 atoms): 76 to 196 s each on 16 vCPUs (AMD EPYC, Intel Xeon).", "r²SCAN relaxation, 4 runs (100 to 108 atoms): 260 to 781 s each on 16 vCPUs (AMD EPYC).", "search for the boundary's structure with the learned potential PET-OMat, 3 runs (88 to 100 atoms): 43 to 80 s each on 16 vCPUs (AMD EPYC, Intel Xeon).", "r²SCAN relaxation, 10 runs (88 to 100 atoms): 182 to 1,475 s each on 60 vCPUs (AMD EPYC)."]}